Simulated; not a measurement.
{"material": "Sn in Al at 600 K", "family": "solutes at the grain boundaries of a chip's metals", "design": {"metal": "Al", "solute": "Sn", "kelvin": 600}, "subject": "A solute's segregation to high-angle grain boundaries of a metal", "method": "The DFT code: r²SCAN with PAW at 420 eV and Gaussian smearing of 0.2 eV, extrapolated to none, with spin where the host is Ni, and a starting spin on solutes that may keep one. One solute lies in a cube of 108 atoms, or at one of three high-angle boundaries in a periodic bicrystal of 88 to 100. The learned potential PET-OMat (or PET-MAD, for O and F in Ni) picks up to four sites at each, and DFT relaxes them. The boundaries' widths, the harmonic vibrations and the thermal expansion come from such a potential. White and Coghlan's isotherm combines the sites. Each energy is corrected, from DFT's stress, for the strain that the cell would release if the grain could swell or the boundary widen. The boundary's stiffness is the potential's.", "check_against_measurements": {"summary": "Fourteen pairs, eleven in Cu or Ni and one each in Al, Pt and Nb, were compared with tracer diffusion, Auger spectra, microanalysis and boundary energies (among them Divinski and co-workers' on Ag, Bi, Ge and Ni in Cu), whose methods can differ by 0.3 eV, and by 0.9 for Fe in Cu. The change between two solutes, which was tested only in Cu and Ni, was 0.28 eV off, against 0.46 for predicting no change (in Cu alone, 0.27 against 0.34), with 17 of 18 large changes in the right direction, and our values were on average 0.2 eV too strong, and up to 0.5, or 0.7 for Co in Nb, a metal that isn't offered because one of our boundaries in it is unsound. The measured values were about 0.6 of ours, so the error grows with the strength, and none stronger than −1.1 eV was checked outside Fe. In Fe, which isn't offered, ten pairs did worse than predicting no change (0.55 against 0.35). Six more pairs, whose measurements are probably only bounds, came out 0.2 to 0.7 eV stronger than those, and nothing checks a solute in Ag, the deepest site or the added volume. The clean boundaries' energies, which the reports print, failed a check against hot metals (0.92 J/m² in Cu, against 0.63).", "properties": {"free energy of segregation to the boundaries": {"bar": "missed, with an error in a change of 0.28 eV on the fourteen pairs that we picked after seeing the measurements and before calculating, which is just at the bar and beats the 0.46 of predicting no change, and of 0.47 eV, with 12 of 18 large changes in the right direction, under the rules as first written, where predicting no change gives 0.39", "least_change_taken_as_resolved": "0.55 eV"}}, "failed": {"a clean boundary's energy": "an error in a change of 0.60 in the logarithm, against a bar of 0.30 and 0.50 for predicting no change"}}, "limits": "Three ordered boundaries stand for a polycrystal's. The sites fill independently, so solutes neither attract nor repel one another, beyond their own images 7 to 10 Å away. Whether the solute would dissolve or precipitate isn't tested. A site is set aside if the boundary rebuilds around it and stays so without the solute. In the small cell one grain can slide about 1 Å towards a solute. Such sites are kept, and their number is rough. A solute with no preference comes out near −0.05 eV, since the sites that are counted can make several monolayers. A solute with spin starts from one state in each cell, and no lower one is sought. In test cells of non-magnetic metals, of which only Cu's had a grain boundary, other starts lowered none by more than 0.13 eV, except Co in Au (0.7 eV).", "values": [{"property": "volume that one dissolved atom adds", "value": 11.109, "unit": "Å³"}, {"property": "free energy of segregation to the boundaries", "value": -0.684, "unit": "eV"}, {"property": "segregation energy at the deepest site that was calculated", "value": -0.892, "unit": "eV"}], "free_energy_of_segregation_eV_by_kelvin": {"400": -0.669, "500": -0.678, "600": -0.684, "700": -0.689, "800": -0.697, "900": -0.706}, "report": "Al is fcc here, with a = 3.993 Å and a bulk modulus of 92 GPa.\nIn the grain, Sn (in place of one Al, 12 neighbours at 2.90 Å and the next at 3.99) changes the volume by +11.11 Å³, or +70% of one Al atom's. The learned potential PET-OMat relaxed that cell, and r²SCAN relaxed it further.\nThe energy to move one Sn from the grain to each site, without vibrations, so that a negative one attracts it. The learned potential PET-OMat picked and first relaxed these sites, and r²SCAN in the DFT code relaxed them further wherever its forces asked for that. A site's number names a place in that clean boundary, and is the same for every solute in this metal. Its count can take in other sites that are nearly alike.\n  Σ5(210) tilt, clean 0.66 J/m² at 0 K:\n    -0.89 eV, counted as 5.6 sites/nm² (in place of one Al, 0.0 Å from site 2, 12 neighbours at 2.98–3.13 Å and the next at 3.99)\n    -0.60 eV, counted as 11.2 sites/nm² (in place of one Al, 0.2 Å from site 3, 11 neighbours at 2.86–3.14 Å and the next at 3.70)\n    -0.50 eV, counted as 11.2 sites/nm² (in place of one Al, 0.1 Å from site 1, with like sites only 2.54 Å apart, 10 neighbours at 2.61–3.17 Å and the next at 3.91)\n  Σ9(221) tilt, clean 0.61 J/m² at 0 K:\n    -0.61 eV, counted as 8.4 sites/nm² (in place of one Al, with the grains slid, 14 neighbours at 2.89–3.35 Å and the next at 4.23)\n    -0.49 eV, counted as 8.4 sites/nm² (in place of one Al, with the grains slid, 10 neighbours at 2.69–3.29 Å and the next at 3.75)\n    -0.48 eV, counted as 4.2 sites/nm² (in place of one Al, 0.2 Å from site 1, with like sites only 2.82 Å apart, 10 neighbours at 2.69–3.21 Å and the next at 3.80)\n  Σ5(100) twist, clean 0.49 J/m² at 0 K:\n    -0.58 eV, counted as 5.0 sites/nm² (in place of one Al, 0.0 Å from site 2, 12 neighbours at 2.96–3.05 Å and the next at 3.96)\n    -0.46 eV, counted as 20.1 sites/nm² (in place of one Al, 0.2 Å from site 1, with like sites only 2.62 Å apart, 10 neighbours at 2.69–3.00 Å and the next at 3.42)\n    -0.03 eV, counted as 20.1 sites/nm² (in place of one Al, 0.1 Å from site 3, with like sites only 2.79 Å apart, 12 neighbours at 2.83–3.01 Å and the next at 3.87)\nTo the three boundaries together, at 600 K and a quarter of a monolayer, the free energy of segregation is -0.68 eV. It would be -0.62 without the vibrations and thermal expansion, which are the learned potential's, on the structures that it relaxed.", "cells": [{"cell": "clean grain", "dft_version": "0.2.0", "k_mesh": [8, 8, 8], "energy_eV": -58364.29508489518, "stress_GPa": [[-0.036, 0.0, -0.0], [0.0, -0.036, 0.0], [-0.0, 0.0, -0.036]], "total_site_moment_bohr_magnetons": 0.0, "start_made_by": "the ideal lattice", "start_angstrom": {"symbols": ["Al", "Al", "Al", "Al", "Al", "Al", "Al", "Al", "Al", "Al", "Al", "Al", "Al", "Al", "Al", "Al", "Al", "Al", "Al", "Al", "Al", "Al", "Al", "Al", "Al", "Al", "Al", "Al", "Al", "Al", "Al", "Al", "Al", "Al", "Al", "Al", "Al", "Al", "Al", "Al", "Al", "Al", "Al", "Al", "Al", "Al", "Al", "Al", "Al", "Al", "Al", "Al", "Al", "Al", "Al", "Al", "Al", "Al", "Al", "Al", "Al", "Al", "Al", "Al", "Al", "Al", "Al", "Al", "Al", "Al", "Al", "Al", "Al", "Al", "Al", "Al", "Al", "Al", "Al", "Al", "Al", "Al", "Al", "Al", "Al", "Al", "Al", "Al", "Al", "Al", "Al", "Al", "Al", "Al", "Al", "Al", "Al", "Al", "Al", "Al", "Al", "Al", "Al", "Al", "Al", "Al", "Al", "Al"], "cell": [[11.9796, 0.0, 0.0], [0.0, 11.9796, 0.0], [0.0, 0.0, 11.9796]], "positions": [[0.0, 0.0, 0.0], [0.0, 1.9966, 1.9966], [1.9966, 0.0, 1.9966], [1.9966, 1.9966, 0.0], [0.0, 0.0, 3.9932], [0.0, 1.9966, 5.9898], [1.9966, 0.0, 5.9898], [1.9966, 1.9966, 3.9932], [0.0, 0.0, 7.9864], [0.0, 1.9966, 9.983], [1.9966, 0.0, 9.983], [1.9966, 1.9966, 7.9864], [0.0, 3.9932, 0.0], [0.0, 5.9898, 1.9966], [1.9966, 3.9932, 1.9966], [1.9966, 5.9898, 0.0], [0.0, 3.9932, 3.9932], [0.0, 5.9898, 5.9898], [1.9966, 3.9932, 5.9898], [1.9966, 5.9898, 3.9932], [0.0, 3.9932, 7.9864], [0.0, 5.9898, 9.983], [1.9966, 3.9932, 9.983], [1.9966, 5.9898, 7.9864], [0.0, 7.9864, 0.0], [0.0, 9.983, 1.9966], [1.9966, 7.9864, 1.9966], [1.9966, 9.983, 0.0], [0.0, 7.9864, 3.9932], [0.0, 9.983, 5.9898], [1.9966, 7.9864, 5.9898], [1.9966, 9.983, 3.9932], [0.0, 7.9864, 7.9864], [0.0, 9.983, 9.983], [1.9966, 7.9864, 9.983], [1.9966, 9.983, 7.9864], [3.9932, 0.0, 0.0], [3.9932, 1.9966, 1.9966], [5.9898, 0.0, 1.9966], [5.9898, 1.9966, 0.0], [3.9932, 0.0, 3.9932], [3.9932, 1.9966, 5.9898], [5.9898, 0.0, 5.9898], [5.9898, 1.9966, 3.9932], [3.9932, 0.0, 7.9864], [3.9932, 1.9966, 9.983], [5.9898, 0.0, 9.983], [5.9898, 1.9966, 7.9864], [3.9932, 3.9932, 0.0], [3.9932, 5.9898, 1.9966], [5.9898, 3.9932, 1.9966], [5.9898, 5.9898, 0.0], [3.9932, 3.9932, 3.9932], [3.9932, 5.9898, 5.9898], [5.9898, 3.9932, 5.9898], [5.9898, 5.9898, 3.9932], [3.9932, 3.9932, 7.9864], [3.9932, 5.9898, 9.983], [5.9898, 3.9932, 9.983], [5.9898, 5.9898, 7.9864], [3.9932, 7.9864, 0.0], [3.9932, 9.983, 1.9966], [5.9898, 7.9864, 1.9966], [5.9898, 9.983, 0.0], [3.9932, 7.9864, 3.9932], [3.9932, 9.983, 5.9898], [5.9898, 7.9864, 5.9898], [5.9898, 9.983, 3.9932], [3.9932, 7.9864, 7.9864], [3.9932, 9.983, 9.983], [5.9898, 7.9864, 9.983], [5.9898, 9.983, 7.9864], [7.9864, 0.0, 0.0], [7.9864, 1.9966, 1.9966], [9.983, 0.0, 1.9966], [9.983, 1.9966, 0.0], [7.9864, 0.0, 3.9932], [7.9864, 1.9966, 5.9898], [9.983, 0.0, 5.9898], [9.983, 1.9966, 3.9932], [7.9864, 0.0, 7.9864], [7.9864, 1.9966, 9.983], [9.983, 0.0, 9.983], [9.983, 1.9966, 7.9864], [7.9864, 3.9932, 0.0], [7.9864, 5.9898, 1.9966], [9.983, 3.9932, 1.9966], [9.983, 5.9898, 0.0], [7.9864, 3.9932, 3.9932], [7.9864, 5.9898, 5.9898], [9.983, 3.9932, 5.9898], [9.983, 5.9898, 3.9932], [7.9864, 3.9932, 7.9864], [7.9864, 5.9898, 9.983], [9.983, 3.9932, 9.983], [9.983, 5.9898, 7.9864], [7.9864, 7.9864, 0.0], [7.9864, 9.983, 1.9966], [9.983, 7.9864, 1.9966], [9.983, 9.983, 0.0], [7.9864, 7.9864, 3.9932], [7.9864, 9.983, 5.9898], [9.983, 7.9864, 5.9898], [9.983, 9.983, 3.9932], [7.9864, 7.9864, 7.9864], [7.9864, 9.983, 9.983], [9.983, 7.9864, 9.983], [9.983, 9.983, 7.9864]]}, "relaxed_by_dft_angstrom": {"symbols": ["Al", "Al", "Al", "Al", "Al", "Al", "Al", "Al", "Al", "Al", "Al", "Al", "Al", "Al", "Al", "Al", "Al", "Al", "Al", "Al", "Al", "Al", "Al", "Al", "Al", "Al", "Al", "Al", "Al", "Al", "Al", "Al", "Al", "Al", "Al", "Al", "Al", "Al", "Al", "Al", "Al", "Al", "Al", "Al", "Al", "Al", "Al", "Al", "Al", "Al", "Al", "Al", "Al", "Al", "Al", "Al", "Al", "Al", "Al", "Al", "Al", "Al", "Al", "Al", "Al", "Al", "Al", "Al", "Al", "Al", "Al", "Al", "Al", "Al", "Al", "Al", "Al", "Al", "Al", "Al", "Al", "Al", "Al", "Al", "Al", "Al", "Al", "Al", "Al", "Al", "Al", "Al", "Al", "Al", "Al", "Al", "Al", "Al", "Al", "Al", "Al", "Al", "Al", "Al", "Al", "Al", "Al", "Al"], "cell": [[11.9796, 0.0, 0.0], [0.0, 11.9796, 0.0], [0.0, 0.0, 11.9796]], "positions": [[0.0, 0.0, -0.0], [0.0, 1.9966, 1.9966], [1.9966, 0.0, 1.9966], [1.9966, 1.9966, -0.0], [0.0, 0.0, 3.9932], [0.0, 1.9966, 5.9898], [1.9966, 0.0, 5.9898], [1.9966, 1.9966, 3.9932], [0.0, 0.0, 7.9864], [0.0, 1.9966, 9.983], [1.9966, 0.0, 9.983], [1.9966, 1.9966, 7.9864], [0.0, 3.9932, -0.0], [0.0, 5.9898, 1.9966], [1.9966, 3.9932, 1.9966], [1.9966, 5.9898, -0.0], [0.0, 3.9932, 3.9932], [0.0, 5.9898, 5.9898], [1.9966, 3.9932, 5.9898], [1.9966, 5.9898, 3.9932], [0.0, 3.9932, 7.9864], [0.0, 5.9898, 9.983], [1.9966, 3.9932, 9.983], [1.9966, 5.9898, 7.9864], [0.0, 7.9864, -0.0], [0.0, 9.983, 1.9966], [1.9966, 7.9864, 1.9966], [1.9966, 9.983, -0.0], [0.0, 7.9864, 3.9932], [0.0, 9.983, 5.9898], [1.9966, 7.9864, 5.9898], [1.9966, 9.983, 3.9932], [0.0, 7.9864, 7.9864], [0.0, 9.983, 9.983], [1.9966, 7.9864, 9.983], [1.9966, 9.983, 7.9864], [3.9932, 0.0, -0.0], [3.9932, 1.9966, 1.9966], [5.9898, 0.0, 1.9966], [5.9898, 1.9966, -0.0], [3.9932, 0.0, 3.9932], [3.9932, 1.9966, 5.9898], [5.9898, 0.0, 5.9898], [5.9898, 1.9966, 3.9932], [3.9932, 0.0, 7.9864], [3.9932, 1.9966, 9.983], [5.9898, 0.0, 9.983], [5.9898, 1.9966, 7.9864], [3.9932, 3.9932, -0.0], [3.9932, 5.9898, 1.9966], [5.9898, 3.9932, 1.9966], [5.9898, 5.9898, -0.0], [3.9932, 3.9932, 3.9932], [3.9932, 5.9898, 5.9898], [5.9898, 3.9932, 5.9898], [5.9898, 5.9898, 3.9932], [3.9932, 3.9932, 7.9864], [3.9932, 5.9898, 9.983], [5.9898, 3.9932, 9.983], [5.9898, 5.9898, 7.9864], [3.9932, 7.9864, -0.0], [3.9932, 9.983, 1.9966], [5.9898, 7.9864, 1.9966], [5.9898, 9.983, -0.0], [3.9932, 7.9864, 3.9932], [3.9932, 9.983, 5.9898], [5.9898, 7.9864, 5.9898], [5.9898, 9.983, 3.9932], [3.9932, 7.9864, 7.9864], [3.9932, 9.983, 9.983], [5.9898, 7.9864, 9.983], [5.9898, 9.983, 7.9864], [7.9864, 0.0, -0.0], [7.9864, 1.9966, 1.9966], [9.983, 0.0, 1.9966], [9.983, 1.9966, -0.0], [7.9864, 0.0, 3.9932], [7.9864, 1.9966, 5.9898], [9.983, 0.0, 5.9898], [9.983, 1.9966, 3.9932], [7.9864, 0.0, 7.9864], [7.9864, 1.9966, 9.983], [9.983, 0.0, 9.983], [9.983, 1.9966, 7.9864], [7.9864, 3.9932, -0.0], [7.9864, 5.9898, 1.9966], [9.983, 3.9932, 1.9966], [9.983, 5.9898, -0.0], [7.9864, 3.9932, 3.9932], [7.9864, 5.9898, 5.9898], [9.983, 3.9932, 5.9898], [9.983, 5.9898, 3.9932], [7.9864, 3.9932, 7.9864], [7.9864, 5.9898, 9.983], [9.983, 3.9932, 9.983], [9.983, 5.9898, 7.9864], [7.9864, 7.9864, -0.0], [7.9864, 9.983, 1.9966], [9.983, 7.9864, 1.9966], [9.983, 9.983, -0.0], [7.9864, 7.9864, 3.9932], [7.9864, 9.983, 5.9898], [9.983, 7.9864, 5.9898], [9.983, 9.983, 3.9932], [7.9864, 7.9864, 7.9864], [7.9864, 9.983, 9.983], [9.983, 7.9864, 9.983], [9.983, 9.983, 7.9864]]}}, {"cell": "grain with one Sn", "site": "in place of one Al, 12 neighbours at 2.90 Å and the next at 3.99", "energy_from_the_grain_eV": 0.0, "k_mesh": [8, 8, 8], "energy_eV": -63861.375408237756, "stress_GPa": [[-0.6292, 0.0, 0.0], [0.0, -0.6292, 0.0], [0.0, 0.0, -0.6292]], "total_site_moment_bohr_magnetons": 0.0, "start_made_by": "relaxation in the learned potential PET-OMat", "start_angstrom": {"symbols": ["Sn", "Al", "Al", "Al", "Al", "Al", "Al", "Al", "Al", "Al", "Al", "Al", "Al", "Al", "Al", "Al", "Al", "Al", "Al", "Al", "Al", "Al", "Al", "Al", "Al", "Al", "Al", "Al", "Al", "Al", "Al", "Al", "Al", "Al", "Al", "Al", "Al", "Al", "Al", "Al", "Al", "Al", "Al", "Al", "Al", "Al", "Al", "Al", "Al", "Al", "Al", "Al", "Al", "Al", "Al", "Al", "Al", "Al", "Al", "Al", "Al", "Al", "Al", "Al", "Al", "Al", "Al", "Al", "Al", "Al", "Al", "Al", "Al", "Al", "Al", "Al", "Al", "Al", "Al", "Al", "Al", "Al", "Al", "Al", "Al", "Al", "Al", "Al", "Al", "Al", "Al", "Al", "Al", "Al", "Al", "Al", "Al", "Al", "Al", "Al", "Al", "Al", "Al", "Al", "Al", "Al", "Al", "Al"], "cell": [[11.9796, 0.0, 0.0], [0.0, 11.9796, 0.0], [0.0, 0.0, 11.9796]], "positions": [[0.001142, 0.002503, 0.005775], [0.001142, 2.065212, 2.068484], [2.06385, 0.002503, 2.068484], [2.06385, 2.065212, 0.005775], [0.001142, 0.002503, 3.991116], [0.001142, 1.996735, 5.995575], [1.995374, 0.002503, 5.995575], [2.008206, 2.009567, 4.014415], [0.001142, 0.002503, 8.000034], [0.001142, 2.065212, 9.922666], [2.06385, 0.002503, 9.922666], [2.008206, 2.009567, 7.976735], [0.001142, 3.987844, 0.005775], [0.001142, 5.992303, 2.000007], [2.008206, 4.011143, 2.012839], [1.995374, 5.992303, 0.005775], [0.001142, 4.01772, 4.020992], [0.001142, 5.992303, 5.995575], [2.00284, 4.00058, 5.995575], [2.00284, 5.992303, 4.003852], [0.001142, 4.01772, 7.970158], [0.001142, 5.992303, 9.991143], [2.008206, 4.011143, 9.978311], [2.00284, 5.992303, 7.987298], [0.001142, 7.996762, 0.005775], [0.001142, 9.919394, 2.068484], [2.008206, 7.973464, 2.012839], [2.06385, 9.919394, 0.005775], [0.001142, 7.966886, 4.020992], [0.001142, 9.987871, 5.995575], [2.00284, 7.984026, 5.995575], [2.008206, 9.975039, 4.014415], [0.001142, 7.966886, 7.970158], [0.001142, 9.919394, 9.922666], [2.008206, 7.973464, 9.978311], [2.008206, 9.975039, 7.976735], [3.986483, 0.002503, 0.005775], [4.009781, 2.009567, 2.012839], [5.990942, 0.002503, 2.000007], [5.990942, 1.996735, 0.005775], [4.016359, 0.002503, 4.020992], [3.999218, 2.004202, 5.995575], [5.990942, 0.002503, 5.995575], [5.990942, 2.004202, 4.003852], [4.016359, 0.002503, 7.970158], [4.009781, 2.009567, 9.978311], [5.990942, 0.002503, 9.991143], [5.990942, 2.004202, 7.987298], [4.016359, 4.01772, 0.005775], [3.999218, 5.992303, 2.007474], [5.990942, 4.00058, 2.007474], [5.990942, 5.992303, 0.005775], [3.998538, 3.999899, 4.003171], [3.996129, 5.992303, 5.995575], [5.990942, 3.99749, 5.995575], [5.990942, 5.992303, 4.000762], [3.998538, 3.999899, 7.987979], [3.999218, 5.992303, 9.983676], [5.990942, 4.00058, 9.983676], [5.990942, 5.992303, 7.990388], [4.016359, 7.966886, 0.005775], [4.009781, 9.975039, 2.012839], [5.990942, 7.984026, 2.007474], [5.990942, 9.987871, 0.005775], [3.998538, 7.984707, 4.003171], [3.999218, 9.980405, 5.995575], [5.990942, 7.987116, 5.995575], [5.990942, 9.980405, 4.003852], [3.998538, 7.984707, 7.987979], [4.009781, 9.975039, 9.978311], [5.990942, 7.984026, 9.983676], [5.990942, 9.980405, 7.987298], [7.995401, 0.002503, 0.005775], [7.972102, 2.009567, 2.012839], [9.918033, 0.002503, 2.068484], [9.918033, 2.065212, 0.005775], [7.965524, 0.002503, 4.020992], [7.982665, 2.004202, 5.995575], [9.986509, 0.002503, 5.995575], [9.973677, 2.009567, 4.014415], [7.965524, 0.002503, 7.970158], [7.972102, 2.009567, 9.978311], [9.918033, 0.002503, 9.922666], [9.973677, 2.009567, 7.976735], [7.965524, 4.01772, 0.005775], [7.982665, 5.992303, 2.007474], [9.973677, 4.011143, 2.012839], [9.986509, 5.992303, 0.005775], [7.983345, 3.999899, 4.003171], [7.985754, 5.992303, 5.995575], [9.979043, 4.00058, 5.995575], [9.979043, 5.992303, 4.003852], [7.983345, 3.999899, 7.987979], [7.982665, 5.992303, 9.983676], [9.973677, 4.011143, 9.978311], [9.979043, 5.992303, 7.987298], [7.965524, 7.966886, 0.005775], [7.972102, 9.975039, 2.012839], [9.973677, 7.973464, 2.012839], [9.918033, 9.919394, 0.005775], [7.983345, 7.984707, 4.003171], [7.982665, 9.980405, 5.995575], [9.979043, 7.984026, 5.995575], [9.973677, 9.975039, 4.014415], [7.983345, 7.984707, 7.987979], [7.972102, 9.975039, 9.978311], [9.973677, 7.973464, 9.978311], [9.973677, 9.975039, 7.976735]]}, "relaxed_by_dft_angstrom": {"symbols": ["Sn", "Al", "Al", "Al", "Al", "Al", "Al", "Al", "Al", "Al", "Al", "Al", "Al", "Al", "Al", "Al", "Al", "Al", "Al", "Al", "Al", "Al", "Al", "Al", "Al", "Al", "Al", "Al", "Al", "Al", "Al", "Al", "Al", "Al", "Al", "Al", "Al", "Al", "Al", "Al", "Al", "Al", "Al", "Al", "Al", "Al", "Al", "Al", "Al", "Al", "Al", "Al", "Al", "Al", "Al", "Al", "Al", "Al", "Al", "Al", "Al", "Al", "Al", "Al", "Al", "Al", "Al", "Al", "Al", "Al", "Al", "Al", "Al", "Al", "Al", "Al", "Al", "Al", "Al", "Al", "Al", "Al", "Al", "Al", "Al", "Al", "Al", "Al", "Al", "Al", "Al", "Al", "Al", "Al", "Al", "Al", "Al", "Al", "Al", "Al", "Al", "Al", "Al", "Al", "Al", "Al", "Al", "Al"], "cell": [[11.9796, 0.0, 0.0], [0.0, 11.9796, 0.0], [0.0, 0.0, 11.9796]], "positions": [[0.001142, 0.002503, 0.005775], [0.001142, 2.055331, 2.058603], [2.05397, 0.002503, 2.058603], [2.05397, 2.055331, 0.005775], [0.001142, 0.002503, 3.995572], [0.001142, 1.999959, 5.995575], [1.998598, 0.002503, 5.995575], [2.006432, 2.007794, 4.010926], [0.001142, 0.002503, 7.995578], [0.001142, 2.055331, 9.932547], [2.05397, 0.002503, 9.932547], [2.006432, 2.007794, 7.980224], [0.001142, 3.9923, 0.005775], [0.001142, 5.992303, 2.003231], [2.006432, 4.007654, 2.011066], [1.998598, 5.992303, 0.005775], [0.001142, 4.009467, 4.012739], [0.001142, 5.992303, 5.995575], [2.00064, 3.999486, 5.995575], [2.00064, 5.992303, 4.002758], [0.001142, 4.009467, 7.978411], [0.001142, 5.992303, 9.987919], [2.006432, 4.007654, 9.980084], [2.00064, 5.992303, 7.988392], [0.001142, 7.992306, 0.005775], [0.001142, 9.929275, 2.058603], [2.006432, 7.976952, 2.011066], [2.05397, 9.929275, 0.005775], [0.001142, 7.975139, 4.012739], [0.001142, 9.984647, 5.995575], [2.00064, 7.98512, 5.995575], [2.006432, 9.976812, 4.010926], [0.001142, 7.975139, 7.978411], [0.001142, 9.929275, 9.932547], [2.006432, 7.976952, 9.980084], [2.006432, 9.976812, 7.980224], [3.990939, 0.002503, 0.005775], [4.006292, 2.007794, 2.011066], [5.990942, 0.002503, 2.003231], [5.990942, 1.999959, 0.005775], [4.008106, 0.002503, 4.012739], [3.998125, 2.002001, 5.995575], [5.990942, 0.002503, 5.995575], [5.990942, 2.002001, 4.002758], [4.008106, 0.002503, 7.978411], [4.006292, 2.007794, 9.980084], [5.990942, 0.002503, 9.987919], [5.990942, 2.002001, 7.988392], [4.008106, 4.009467, 0.005775], [3.998125, 5.992303, 2.005273], [5.990942, 3.999486, 2.005273], [5.990942, 5.992303, 0.005775], [3.998053, 3.999414, 4.002686], [3.995961, 5.992303, 5.995575], [5.990942, 3.997323, 5.995575], [5.990942, 5.992303, 4.000595], [3.998053, 3.999414, 7.988464], [3.998125, 5.992303, 9.985877], [5.990942, 3.999486, 9.985877], [5.990942, 5.992303, 7.990555], [4.008106, 7.975139, 0.005775], [4.006292, 9.976812, 2.011066], [5.990942, 7.98512, 2.005273], [5.990942, 9.984647, 0.005775], [3.998053, 7.985192, 4.002686], [3.998125, 9.982605, 5.995575], [5.990942, 7.987283, 5.995575], [5.990942, 9.982605, 4.002758], [3.998053, 7.985192, 7.988464], [4.006292, 9.976812, 9.980084], [5.990942, 7.98512, 9.985877], [5.990942, 9.982605, 7.988392], [7.990945, 0.002503, 0.005775], [7.975591, 2.007794, 2.011066], [9.927913, 0.002503, 2.058603], [9.927913, 2.055331, 0.005775], [7.973777, 0.002503, 4.012739], [7.983759, 2.002001, 5.995575], [9.983286, 0.002503, 5.995575], [9.975451, 2.007794, 4.010926], [7.973777, 0.002503, 7.978411], [7.975591, 2.007794, 9.980084], [9.927913, 0.002503, 9.932547], [9.975451, 2.007794, 7.980224], [7.973777, 4.009467, 0.005775], [7.983759, 5.992303, 2.005273], [9.975451, 4.007654, 2.011066], [9.983286, 5.992303, 0.005775], [7.983831, 3.999414, 4.002686], [7.985922, 5.992303, 5.995575], [9.981244, 3.999486, 5.995575], [9.981244, 5.992303, 4.002758], [7.983831, 3.999414, 7.988464], [7.983759, 5.992303, 9.985877], [9.975451, 4.007654, 9.980084], [9.981244, 5.992303, 7.988392], [7.973777, 7.975139, 0.005775], [7.975591, 9.976812, 2.011066], [9.975451, 7.976952, 2.011066], [9.927913, 9.929275, 0.005775], [7.983831, 7.985192, 4.002686], [7.983759, 9.982605, 5.995575], [9.981244, 7.98512, 5.995575], [9.975451, 9.976812, 4.010926], [7.983831, 7.985192, 7.988464], [7.975591, 9.976812, 9.980084], [9.975451, 7.976952, 9.980084], [9.975451, 9.976812, 7.980224]]}}, {"cell": "clean Σ5(210) tilt boundary", "dft_version": "0.2.0", "k_mesh": [6, 6, 3], "energy_eV": -47550.19484533505, "stress_GPa": [[1.1474, -0.0081, -0.0305], [-0.0081, 1.0438, -0.0202], [-0.0305, -0.0202, -0.1638]], "total_site_moment_bohr_magnetons": 0.0, "start_made_by": "relaxation in the learned potential PET-OMat", "start_angstrom": {"symbols": ["Al", "Al", "Al", "Al", "Al", "Al", "Al", "Al", "Al", "Al", "Al", "Al", "Al", "Al", "Al", "Al", "Al", "Al", "Al", "Al", "Al", "Al", "Al", "Al", "Al", "Al", "Al", "Al", "Al", "Al", "Al", "Al", "Al", "Al", "Al", "Al", "Al", "Al", "Al", "Al", "Al", "Al", "Al", "Al", "Al", "Al", "Al", "Al", "Al", "Al", "Al", "Al", "Al", "Al", "Al", "Al", "Al", "Al", "Al", "Al", "Al", "Al", "Al", "Al", "Al", "Al", "Al", "Al", "Al", "Al", "Al", "Al", "Al", "Al", "Al", "Al", "Al", "Al", "Al", "Al", "Al", "Al", "Al", "Al", "Al", "Al", "Al", "Al"], "cell": [[7.9864, 0.0, 0.0], [0.0, 8.929067, 0.0], [1.963323, -0.967316, 20.647925]], "positions": [[3.969121, 7.983656, 16.327994], [3.970422, 5.319845, 17.03033], [1.972177, 7.093885, 17.963649], [1.97211, 4.444408, 18.904418], [3.968736, 6.201106, 19.753597], [9.958331, -0.945847, 20.659217], [2.005004, 1.803582, 0.916911], [4.00163, 3.560279, 1.76609], [4.001562, 0.910802, 2.706859], [2.003317, 2.684842, 3.640178], [2.004619, 0.021032, 4.342514], [1.979569, 6.159783, 15.052795], [3.98274, 8.010216, 13.777139], [1.985715, 0.882248, 13.066823], [1.986866, 7.1207, 12.142896], [3.984285, 0.014464, 11.191094], [7.97837, 6.23461, 10.335254], [1.989455, 7.990224, 9.479414], [3.986874, 0.883988, 8.527612], [3.988024, 7.122439, 7.603685], [1.990999, -0.005528, 6.893369], [3.99417, 1.844905, 5.617713], [5.965721, 3.519122, 16.327994], [5.967022, 0.855312, 17.03033], [3.968777, 2.629352, 17.963649], [3.96871, -0.020125, 18.904418], [5.965336, 1.736572, 19.753597], [3.968531, 3.518686, 20.659217], [4.001604, 6.268115, 0.916911], [5.99823, 8.024813, 1.76609], [5.998162, 5.375336, 2.706859], [3.999917, 7.149376, 3.640178], [4.001219, 4.485565, 4.342514], [3.976169, 1.695249, 15.052795], [5.97934, 3.545683, 13.777139], [3.982315, 5.346782, 13.066823], [3.983466, 2.656167, 12.142896], [5.980885, 4.478997, 11.191094], [1.98857, 1.770077, 10.335254], [3.986055, 3.52569, 9.479414], [5.983474, 5.348521, 8.527612], [5.984624, 2.657906, 7.603685], [3.987599, 4.459005, 6.893369], [5.99077, 6.309438, 5.617713], [7.962321, 7.983656, 16.327994], [7.963622, 5.319845, 17.03033], [5.965377, 7.093885, 17.963649], [5.96531, 4.444408, 18.904418], [7.961936, 6.201106, 19.753597], [5.965131, -0.945847, 20.659217], [5.998204, 1.803582, 0.916911], [7.99483, 3.560279, 1.76609], [7.994762, 0.910802, 2.706859], [5.996517, 2.684842, 3.640178], [5.997819, 0.021032, 4.342514], [5.972769, 6.159783, 15.052795], [7.97594, 8.010216, 13.777139], [5.978915, 0.882248, 13.066823], [5.980066, 7.1207, 12.142896], [7.977485, 0.014464, 11.191094], [3.98517, 6.23461, 10.335254], [5.982655, 7.990224, 9.479414], [7.980074, 0.883988, 8.527612], [7.981224, 7.122439, 7.603685], [5.984199, -0.005528, 6.893369], [7.98737, 1.844905, 5.617713], [1.972521, 3.519122, 16.327994], [1.973822, 0.855312, 17.03033], [7.961977, 2.629352, 17.963649], [7.96191, -0.020125, 18.904418], [1.972136, 1.736572, 19.753597], [7.961731, 3.518686, 20.659217], [7.994804, 6.268115, 0.916911], [2.00503, 8.024813, 1.76609], [2.004962, 5.375336, 2.706859], [7.993117, 7.149376, 3.640178], [7.994419, 4.485565, 4.342514], [7.969369, 1.695249, 15.052795], [1.98614, 3.545683, 13.777139], [7.975515, 5.346782, 13.066823], [7.976666, 2.656167, 12.142896], [1.987685, 4.478997, 11.191094], [5.98177, 1.770077, 10.335254], [7.979255, 3.52569, 9.479414], [1.990274, 5.348521, 8.527612], [1.991424, 2.657906, 7.603685], [7.980799, 4.459005, 6.893369], [1.99757, 6.309438, 5.617713]]}, "relaxed_by_dft_angstrom": {"symbols": ["Al", "Al", "Al", "Al", "Al", "Al", "Al", "Al", "Al", "Al", "Al", "Al", "Al", "Al", "Al", "Al", "Al", "Al", "Al", "Al", "Al", "Al", "Al", "Al", "Al", "Al", "Al", "Al", "Al", "Al", "Al", "Al", "Al", "Al", "Al", "Al", "Al", "Al", "Al", "Al", "Al", "Al", "Al", "Al", "Al", "Al", "Al", "Al", "Al", "Al", "Al", "Al", "Al", "Al", "Al", "Al", "Al", "Al", "Al", "Al", "Al", "Al", "Al", "Al", "Al", "Al", "Al", "Al", "Al", "Al", "Al", "Al", "Al", "Al", "Al", "Al", "Al", "Al", "Al", "Al", "Al", "Al", "Al", "Al", "Al", "Al", "Al", "Al"], "cell": [[7.9864, 0.0, 0.0], [0.0, 8.929067, 0.0], [1.963323, -0.967316, 20.647925]], "positions": [[3.97259, 7.97898, 16.325213], [3.972203, 5.308927, 17.015453], [1.974022, 7.07277, 17.953382], [1.972997, 4.421212, 18.898987], [3.969067, 6.188509, 19.753048], [9.958331, -0.945848, 20.659217], [2.004673, 1.816178, 0.91746], [4.000743, 3.583476, 1.771521], [3.999718, 0.931918, 2.717126], [2.001537, 2.695761, 3.655055], [2.00115, 0.025707, 4.345295], [1.978063, 6.17674, 15.056726], [3.980667, 8.007582, 13.782592], [1.9841, 0.87279, 13.089037], [1.985766, 7.104908, 12.143829], [3.983712, 0.001213, 11.19996], [7.97837, 6.234611, 10.335254], [1.990027, 8.003474, 9.470548], [3.987973, 0.89978, 8.526679], [3.98964, 7.131898, 7.581471], [1.993072, -0.002894, 6.887916], [3.995676, 1.827947, 5.613782], [5.96919, 3.514447, 16.325213], [5.968803, 0.844393, 17.015453], [3.970622, 2.608236, 17.953382], [3.969597, -0.043322, 18.898987], [5.965667, 1.723976, 19.753048], [3.968531, 3.518686, 20.659217], [4.001273, 6.280712, 0.91746], [5.997343, 8.04801, 1.771521], [5.996318, 5.396451, 2.717126], [3.998137, 7.160294, 3.655055], [3.99775, 4.490241, 4.345295], [3.974663, 1.712207, 15.056726], [5.977267, 3.543048, 13.782592], [3.9807, 5.337323, 13.089037], [3.982366, 2.640374, 12.143829], [5.980312, 4.465747, 11.19996], [1.98857, 1.770077, 10.335254], [3.986627, 3.538941, 9.470548], [5.984573, 5.364313, 8.526679], [5.98624, 2.667364, 7.581471], [3.989672, 4.461639, 6.887916], [5.992276, 6.292481, 5.613782], [7.96579, 7.97898, 16.325213], [7.965403, 5.308927, 17.015453], [5.967222, 7.07277, 17.953382], [5.966197, 4.421212, 18.898987], [7.962267, 6.188509, 19.753048], [5.965131, -0.945848, 20.659217], [5.997873, 1.816178, 0.91746], [7.993943, 3.583476, 1.771521], [7.992918, 0.931918, 2.717126], [5.994737, 2.695761, 3.655055], [5.99435, 0.025707, 4.345295], [5.971263, 6.17674, 15.056726], [7.973867, 8.007582, 13.782592], [5.9773, 0.87279, 13.089037], [5.978966, 7.104908, 12.143829], [7.976912, 0.001213, 11.19996], [3.98517, 6.234611, 10.335254], [5.983227, 8.003474, 9.470548], [7.981173, 0.89978, 8.526679], [7.98284, 7.131898, 7.581471], [5.986272, -0.002894, 6.887916], [7.988876, 1.827947, 5.613782], [1.97599, 3.514447, 16.325213], [1.975603, 0.844393, 17.015453], [7.963822, 2.608236, 17.953382], [7.962797, -0.043322, 18.898987], [1.972467, 1.723976, 19.753048], [7.961731, 3.518686, 20.659217], [7.994473, 6.280712, 0.91746], [2.004143, 8.04801, 1.771521], [2.003118, 5.396451, 2.717126], [7.991337, 7.160294, 3.655055], [7.99095, 4.490241, 4.345295], [7.967863, 1.712207, 15.056726], [1.984067, 3.543048, 13.782592], [7.9739, 5.337323, 13.089037], [7.975566, 2.640374, 12.143829], [1.987112, 4.465747, 11.19996], [5.98177, 1.770077, 10.335254], [7.979827, 3.538941, 9.470548], [1.991373, 5.364313, 8.526679], [1.99304, 2.667364, 7.581471], [7.982872, 4.461639, 6.887916], [1.999076, 6.292481, 5.613782]]}}, {"cell": "Σ5(210) tilt boundary with one Sn", "site": "in place of one Al, 0.0 Å from site 2, 12 neighbours at 2.98–3.13 Å and the next at 3.99", "energy_from_the_grain_eV": -0.892, "k_mesh": [6, 6, 3], "energy_eV": -53048.16466735621, "stress_GPa": [[0.704, -0.0065, -0.0146], [-0.0065, 0.5075, -0.0215], [-0.0146, -0.0215, -0.8778]], "total_site_moment_bohr_magnetons": 0.0, "start_made_by": "relaxation in the learned potential PET-OMat", "start_angstrom": {"symbols": ["Al", "Al", "Al", "Al", "Al", "Al", "Al", "Al", "Al", "Al", "Al", "Al", "Al", "Al", "Al", "Al", "Al", "Al", "Al", "Al", "Al", "Al", "Al", "Al", "Al", "Al", "Al", "Al", "Al", "Al", "Al", "Al", "Al", "Al", "Al", "Al", "Al", "Al", "Al", "Al", "Al", "Al", "Al", "Sn", "Al", "Al", "Al", "Al", "Al", "Al", "Al", "Al", "Al", "Al", "Al", "Al", "Al", "Al", "Al", "Al", "Al", "Al", "Al", "Al", "Al", "Al", "Al", "Al", "Al", "Al", "Al", "Al", "Al", "Al", "Al", "Al", "Al", "Al", "Al", "Al", "Al", "Al", "Al", "Al", "Al", "Al", "Al", "Al"], "cell": [[7.9864, 0.0, 0.0], [0.0, 8.929067, 0.0], [1.963323, -0.967316, 20.647925]], "positions": [[3.969262, 7.978436, 16.330603], [3.969868, 5.305846, 17.004501], [1.971538, 7.070117, 17.94529], [1.97242, 4.419773, 18.885012], [3.967804, 6.188093, 19.729697], [9.951998, -0.946506, 20.642], [2.003001, 1.81052, 0.890576], [3.996757, 3.576089, 1.746737], [3.996916, 0.93363, 2.700286], [1.999373, 2.65763, 3.617456], [1.998579, 0.013532, 4.346086], [1.975902, 6.183623, 15.071169], [3.984192, 8.015891, 13.797464], [1.98588, 0.876422, 13.116224], [1.987748, 7.109635, 12.179301], [3.993374, 0.008026, 11.226465], [7.978029, 6.2385, 10.386765], [1.992975, 8.019818, 9.523066], [3.988227, 0.913584, 8.55633], [3.957551, 7.146769, 7.678445], [1.993836, -0.004157, 6.900913], [3.987382, 1.840799, 5.621067], [5.9663, 3.514693, 16.331704], [5.966197, 0.841782, 17.008053], [3.968653, 2.603729, 17.945081], [3.969242, -0.046002, 18.887721], [5.964321, 1.719447, 19.737125], [3.967352, 3.513531, 20.632806], [4.003039, 6.277196, 0.879726], [5.996155, 8.047601, 1.769268], [5.994195, 5.36842, 2.656546], [3.962342, 7.16274, 3.570367], [3.925651, 4.463684, 4.330007], [3.972452, 1.718181, 15.068377], [5.979102, 3.545469, 13.800761], [3.983101, 5.341053, 13.121606], [3.984894, 2.642777, 12.170442], [5.983178, 4.465714, 11.239779], [1.991501, 1.773389, 10.376125], [3.98736, 3.542081, 9.505285], [5.987125, 5.348738, 8.596757], [5.987931, 2.717313, 7.60978], [3.92526, 4.448354, 6.913809], [5.991929, 6.301708, 5.622718], [7.961958, 7.980401, 16.332592], [7.96297, 5.307757, 17.008735], [5.965418, 7.070234, 17.944592], [5.965255, 4.420095, 18.885473], [7.961255, 6.189896, 19.739767], [5.969484, -0.947124, 20.642423], [5.996564, 1.811794, 0.906728], [7.995027, 3.576403, 1.746807], [7.991516, 0.933467, 2.70083], [5.992937, 2.734804, 3.639371], [5.990955, 0.101867, 4.337384], [5.969922, 6.184503, 15.067187], [7.974278, 8.015608, 13.7994], [5.979169, 0.877596, 13.113546], [5.981695, 7.111981, 12.16807], [7.973394, 0.007815, 11.227192], [3.99106, 6.238817, 10.386152], [5.986476, 8.01303, 9.484026], [7.985829, 0.914351, 8.557369], [8.01925, 7.14625, 7.68026], [5.989159, 0.087453, 6.911059], [7.994411, 1.841521, 5.620727], [1.972138, 3.513691, 16.331484], [1.973889, 0.841369, 17.009564], [7.961324, 2.60285, 17.943907], [7.96213, -0.043331, 18.892063], [1.972213, 1.719522, 19.737009], [7.960558, 3.509632, 20.628619], [7.989883, 6.277677, 0.880052], [2.00245, 8.055693, 1.732758], [2.000609, 5.383871, 2.658933], [8.023866, 7.163117, 3.572017], [8.056357, 4.46406, 4.330747], [7.967361, 1.717765, 15.067924], [1.986231, 3.547561, 13.799165], [7.975133, 5.340726, 13.122139], [7.978065, 2.643216, 12.170807], [1.990595, 4.469007, 11.236512], [5.985165, 1.775359, 10.360658], [7.985668, 3.542612, 9.506039], [1.994232, 5.362332, 8.593963], [1.995424, 2.64222, 7.627114], [8.051242, 4.446825, 6.914432], [1.998086, 6.313335, 5.622544]]}, "relaxed_by_dft_angstrom": {"symbols": ["Al", "Al", "Al", "Al", "Al", "Al", "Al", "Al", "Al", "Al", "Al", "Al", "Al", "Al", "Al", "Al", "Al", "Al", "Al", "Al", "Al", "Al", "Al", "Al", "Al", "Al", "Al", "Al", "Al", "Al", "Al", "Al", "Al", "Al", "Al", "Al", "Al", "Al", "Al", "Al", "Al", "Al", "Al", "Sn", "Al", "Al", "Al", "Al", "Al", "Al", "Al", "Al", "Al", "Al", "Al", "Al", "Al", "Al", "Al", "Al", "Al", "Al", "Al", "Al", "Al", "Al", "Al", "Al", "Al", "Al", "Al", "Al", "Al", "Al", "Al", "Al", "Al", "Al", "Al", "Al", "Al", "Al", "Al", "Al", "Al", "Al", "Al", "Al"], "cell": [[7.9864, 0.0, 0.0], [0.0, 8.929067, 0.0], [1.963323, -0.967316, 20.647925]], "positions": [[3.969568, 7.969794, 16.331179], [3.970857, 5.301484, 17.010625], [1.970901, 7.070178, 17.949484], [1.970152, 4.42397, 18.887036], [3.967098, 6.193553, 19.733818], [9.951289, -0.946716, 20.648048], [2.002507, 1.809475, 0.893121], [3.994992, 3.577189, 1.745786], [3.995288, 0.937203, 2.699873], [2.001534, 2.672537, 3.616408], [2.002204, 0.022834, 4.345655], [1.978716, 6.17164, 15.066703], [3.98951, 8.014714, 13.795504], [1.987759, 0.878937, 13.106739], [1.989462, 7.11652, 12.180051], [3.991339, 0.012126, 11.219022], [7.979907, 6.238762, 10.386215], [1.990818, 8.013317, 9.519929], [3.983543, 0.910057, 8.55173], [3.953476, 7.139476, 7.68357], [1.992293, -0.006935, 6.899883], [3.98675, 1.85472, 5.620693], [5.966769, 3.502317, 16.331006], [5.966421, 0.835442, 17.015615], [3.968579, 2.601967, 17.947908], [3.967246, -0.04209, 18.892067], [5.96539, 1.722742, 19.740498], [3.966346, 3.514152, 20.632002], [3.999333, 6.274882, 0.882422], [5.995096, 8.042327, 1.771513], [5.995989, 5.37034, 2.654595], [3.962126, 7.166859, 3.570425], [3.940059, 4.473849, 4.332007], [3.97762, 1.704951, 15.065335], [5.98183, 3.542511, 13.797335], [3.985192, 5.343743, 13.112799], [3.987103, 2.645726, 12.16951], [5.982246, 4.47074, 11.233399], [1.990088, 1.773351, 10.373954], [3.982909, 3.541121, 9.509859], [5.984072, 5.344121, 8.595287], [5.985716, 2.711739, 7.614543], [3.929913, 4.450924, 6.913334], [5.991172, 6.33108, 5.623413], [7.963515, 7.971452, 16.33215], [7.963416, 5.30257, 17.012812], [5.965751, 7.069891, 17.949618], [5.965243, 4.423033, 18.887103], [7.959938, 6.191258, 19.74313], [5.967427, -0.94645, 20.648043], [5.995763, 1.810564, 0.910051], [7.995634, 3.576714, 1.745844], [7.995748, 0.937362, 2.700316], [5.994389, 2.734836, 3.636408], [5.994518, 0.109132, 4.335413], [5.974055, 6.17002, 15.065612], [7.973791, 8.014833, 13.79585], [5.981362, 0.879261, 13.094446], [5.982637, 7.113778, 12.165363], [7.973808, 0.012164, 11.219476], [3.986699, 6.239001, 10.385623], [5.983939, 8.00645, 9.485086], [7.985549, 0.909952, 8.55201], [8.017712, 7.139374, 7.685018], [5.986123, 0.088894, 6.911912], [7.996862, 1.853908, 5.621747], [1.973308, 3.503421, 16.331992], [1.974409, 0.836349, 17.014487], [7.961554, 2.601328, 17.946735], [7.961048, -0.042947, 18.896247], [1.968407, 1.722733, 19.7398], [7.960052, 3.511854, 20.635646], [7.992339, 6.274928, 0.882508], [2.001819, 8.050165, 1.73853], [2.002597, 5.382365, 2.659228], [8.026648, 7.167153, 3.571521], [8.050004, 4.474459, 4.331465], [7.967788, 1.703483, 15.064204], [1.988146, 3.544228, 13.798613], [7.976659, 5.343913, 13.113058], [7.978203, 2.646329, 12.168702], [1.989341, 4.473985, 11.237119], [5.98323, 1.777215, 10.352056], [7.984969, 3.541293, 9.509753], [1.991278, 5.354101, 8.5941], [1.992677, 2.645208, 7.635016], [8.042434, 4.449942, 6.912925], [1.998528, 6.308169, 5.620801]]}}, {"cell": "Σ5(210) tilt boundary with one Sn", "site": "in place of one Al, 0.2 Å from site 3, 11 neighbours at 2.86–3.14 Å and the next at 3.70", "energy_from_the_grain_eV": -0.595, "k_mesh": [6, 6, 3], "energy_eV": -53047.87808507219, "stress_GPa": [[0.6421, -0.0059, -0.0132], [-0.0059, 0.3731, 0.0688], [-0.0132, 0.0688, -0.7003]], "total_site_moment_bohr_magnetons": 0.0, "start_made_by": "relaxation in the learned potential PET-OMat", "start_angstrom": {"symbols": ["Al", "Al", "Al", "Al", "Al", "Al", "Al", "Al", "Al", "Al", "Al", "Al", "Al", "Al", "Al", "Al", "Al", "Al", "Al", "Al", "Al", "Al", "Al", "Sn", "Al", "Al", "Al", "Al", "Al", "Al", "Al", "Al", "Al", "Al", "Al", "Al", "Al", "Al", "Al", "Al", "Al", "Al", "Al", "Al", "Al", "Al", "Al", "Al", "Al", "Al", "Al", "Al", "Al", "Al", "Al", "Al", "Al", "Al", "Al", "Al", "Al", "Al", "Al", "Al", "Al", "Al", "Al", "Al", "Al", "Al", "Al", "Al", "Al", "Al", "Al", "Al", "Al", "Al", "Al", "Al", "Al", "Al", "Al", "Al", "Al", "Al", "Al", "Al"], "cell": [[7.9864, 0.0, 0.0], [0.0, 8.929067, 0.0], [1.963323, -0.967316, 20.647925]], "positions": [[3.818061, 7.86811, 16.320314], [3.925732, 5.285651, 17.069035], [1.976411, 7.032083, 18.094921], [1.975603, 4.389296, 18.94695], [3.989904, 6.167782, 19.80355], [9.960147, -0.950041, 20.716445], [2.003931, 1.805634, 0.945779], [4.002228, 3.571246, 1.796579], [4.000022, 0.921058, 2.72844], [2.002952, 2.687305, 3.679854], [2.007418, 0.01841, 4.363152], [1.97652, 6.115454, 15.02178], [3.966302, 8.030671, 13.781799], [1.98166, 0.876085, 12.988094], [1.984681, 7.111852, 12.128219], [3.99755, 0.017927, 11.186788], [7.974499, 6.254384, 10.325446], [1.98934, 8.022035, 9.469452], [3.987203, 0.918188, 8.525315], [3.988616, 7.1486, 7.577938], [1.99135, 0.011329, 6.898173], [3.99398, 1.827781, 5.627112], [5.969969, 3.677743, 16.338284], [5.970676, 0.815981, 16.658869], [3.966431, 2.620766, 17.989682], [3.968573, -0.064667, 18.911541], [5.968387, 1.710494, 19.781745], [3.968371, 3.506545, 20.705475], [4.003079, 6.271244, 0.959444], [5.993739, 8.041247, 1.799801], [5.997215, 5.3889, 2.749938], [3.997868, 7.15069, 3.682398], [3.9968, 4.478566, 4.364543], [3.802319, 1.765454, 14.9301], [5.975478, 3.56292, 13.791743], [3.992512, 5.36598, 13.070415], [3.990508, 2.669887, 12.125891], [5.978887, 4.492222, 11.201138], [1.987613, 1.793644, 10.310093], [3.98872, 3.557892, 9.464343], [5.98334, 5.381836, 8.529841], [5.984983, 2.681321, 7.583326], [3.990297, 4.476265, 6.898968], [5.989478, 6.291763, 5.631139], [8.125852, 7.868162, 16.319969], [8.013987, 5.285108, 17.069155], [5.969663, 7.012189, 17.940486], [5.968779, 4.39398, 18.947441], [7.946575, 6.167441, 19.803825], [5.967178, -0.948944, 20.658614], [6.002294, 1.805811, 0.945766], [7.995511, 3.571879, 1.808875], [7.992788, 0.924241, 2.755668], [5.992585, 2.686884, 3.680431], [5.985937, 0.017706, 4.364521], [5.970992, 6.242585, 15.05858], [7.984119, 8.029586, 13.780299], [5.975114, 0.895111, 13.122512], [5.977015, 7.140927, 12.148519], [7.960623, 0.017545, 11.18638], [3.986668, 6.254551, 10.326246], [5.982345, 8.016653, 9.46525], [7.979771, 0.917853, 8.525915], [7.981787, 7.147874, 7.576642], [5.984963, 0.011104, 6.899528], [7.986754, 1.827139, 5.630666], [1.977266, 3.495196, 16.3161], [1.977352, 0.852635, 17.070006], [7.972823, 2.620572, 17.990251], [7.969428, -0.064803, 18.911818], [1.975245, 1.710235, 19.796608], [7.966162, 3.506091, 20.705561], [7.996041, 6.271933, 0.955838], [2.010173, 8.041298, 1.799345], [2.002899, 5.389081, 2.749781], [7.990819, 7.155991, 3.686008], [7.990009, 4.482362, 4.36569], [8.138039, 1.763757, 14.929069], [1.980278, 3.5915, 13.743844], [7.957988, 5.366356, 13.067854], [7.963587, 2.669461, 12.12442], [1.986306, 4.482225, 11.179419], [5.979934, 1.790867, 10.336993], [7.976169, 3.557511, 9.464512], [1.99027, 5.386123, 8.52225], [1.992585, 2.685363, 7.573223], [7.97888, 4.475194, 6.899262], [1.99758, 6.293424, 5.630435]]}, "relaxed_by_dft_angstrom": {"symbols": ["Al", "Al", "Al", "Al", "Al", "Al", "Al", "Al", "Al", "Al", "Al", "Al", "Al", "Al", "Al", "Al", "Al", "Al", "Al", "Al", "Al", "Al", "Al", "Sn", "Al", "Al", "Al", "Al", "Al", "Al", "Al", "Al", "Al", "Al", "Al", "Al", "Al", "Al", "Al", "Al", "Al", "Al", "Al", "Al", "Al", "Al", "Al", "Al", "Al", "Al", "Al", "Al", "Al", "Al", "Al", "Al", "Al", "Al", "Al", "Al", "Al", "Al", "Al", "Al", "Al", "Al", "Al", "Al", "Al", "Al", "Al", "Al", "Al", "Al", "Al", "Al", "Al", "Al", "Al", "Al", "Al", "Al", "Al", "Al", "Al", "Al", "Al", "Al"], "cell": [[7.9864, 0.0, 0.0], [0.0, 8.929067, 0.0], [1.963323, -0.967316, 20.647925]], "positions": [[3.870612, 7.875336, 16.328542], [3.934582, 5.28597, 17.071655], [1.974371, 7.0427, 18.04478], [1.974065, 4.401285, 18.941404], [3.973779, 6.170054, 19.796664], [9.959203, -0.958401, 20.69623], [2.002039, 1.797687, 0.943667], [4.00147, 3.56297, 1.791121], [4.001461, 0.921173, 2.728094], [2.004528, 2.691833, 3.671201], [2.006179, 0.025651, 4.361516], [1.9799, 6.121135, 15.052072], [3.978415, 8.036991, 13.785098], [1.985337, 0.889155, 13.008326], [1.986264, 7.124976, 12.146255], [3.988147, 0.019669, 11.1849], [7.973633, 6.252265, 10.329203], [1.987684, 8.013365, 9.475647], [3.985903, 0.91198, 8.522312], [3.986421, 7.145707, 7.586867], [1.988047, 0.011687, 6.900809], [3.995018, 1.839588, 5.625523], [5.967385, 3.659736, 16.331033], [5.970941, 0.838633, 16.771952], [3.953593, 2.626947, 17.99931], [3.951707, -0.064677, 18.923909], [5.966424, 1.712457, 19.79177], [3.967161, 3.50291, 20.69908], [4.001894, 6.261089, 0.952657], [5.992724, 8.03368, 1.793392], [5.998148, 5.386955, 2.740784], [3.9999, 7.158908, 3.676528], [4.000253, 4.489889, 4.357989], [3.851566, 1.761146, 14.947985], [5.97893, 3.557485, 13.785182], [3.987496, 5.365291, 13.066345], [3.983802, 2.670903, 12.123165], [5.979626, 4.488346, 11.197641], [1.987105, 1.79103, 10.313783], [3.98782, 3.55385, 9.466474], [5.980405, 5.380283, 8.523115], [5.982521, 2.681134, 7.588117], [3.985917, 4.478561, 6.89544], [5.992195, 6.306215, 5.629495], [8.068651, 7.875195, 16.327857], [8.002434, 5.285841, 17.070717], [5.967395, 7.010077, 17.964686], [5.966531, 4.404195, 18.944373], [7.959309, 6.169964, 19.795129], [5.965951, -0.959455, 20.663085], [6.001802, 1.797557, 0.942963], [7.994222, 3.568101, 1.798811], [7.995409, 0.921948, 2.738376], [5.995718, 2.692678, 3.670281], [5.995241, 0.025909, 4.357755], [5.973078, 6.209904, 15.050608], [7.978391, 8.035379, 13.783959], [5.979327, 0.898543, 13.071653], [5.979359, 7.134253, 12.141023], [7.970867, 0.019431, 11.184255], [3.986328, 6.25238, 10.328656], [5.980502, 8.016091, 9.46866], [7.975873, 0.913035, 8.523011], [7.979113, 7.145643, 7.589899], [5.983503, 0.0132, 6.895678], [7.986873, 1.841812, 5.62418], [1.97555, 3.48904, 16.327061], [1.976187, 0.833096, 17.046491], [7.981008, 2.628057, 17.998447], [7.982538, -0.065285, 18.922969], [1.972926, 1.709724, 19.786198], [7.964361, 3.503213, 20.69837], [7.995085, 6.266517, 0.947755], [2.009892, 8.03409, 1.795223], [2.005194, 5.386731, 2.739936], [7.993139, 7.156851, 3.672615], [7.994475, 4.487565, 4.361147], [8.097697, 1.756182, 14.945907], [1.98485, 3.581799, 13.759789], [7.968948, 5.36496, 13.066896], [7.975214, 2.671066, 12.123105], [1.986099, 4.489159, 11.182922], [5.979884, 1.786216, 10.329221], [7.973328, 3.553761, 9.46726], [1.988409, 5.378844, 8.523917], [1.989894, 2.682135, 7.582519], [7.978928, 4.479214, 6.897194], [1.996435, 6.307128, 5.629838]]}}, {"cell": "Σ5(210) tilt boundary with one Sn", "site": "in place of one Al, 0.1 Å from site 1, with like sites only 2.54 Å apart, 10 neighbours at 2.61–3.17 Å and the next at 3.91", "energy_from_the_grain_eV": -0.497, "k_mesh": [6, 6, 3], "energy_eV": -53047.76426926416, "stress_GPa": [[0.6617, -0.0024, -0.009], [-0.0024, 0.3388, 0.0248], [-0.009, 0.0248, -0.9504]], "total_site_moment_bohr_magnetons": 0.0, "start_made_by": "relaxation in the learned potential PET-OMat", "start_angstrom": {"symbols": ["Al", "Al", "Al", "Al", "Al", "Al", "Al", "Al", "Al", "Al", "Al", "Al", "Sn", "Al", "Al", "Al", "Al", "Al", "Al", "Al", "Al", "Al", "Al", "Al", "Al", "Al", "Al", "Al", "Al", "Al", "Al", "Al", "Al", "Al", "Al", "Al", "Al", "Al", "Al", "Al", "Al", "Al", "Al", "Al", "Al", "Al", "Al", "Al", "Al", "Al", "Al", "Al", "Al", "Al", "Al", "Al", "Al", "Al", "Al", "Al", "Al", "Al", "Al", "Al", "Al", "Al", "Al", "Al", "Al", "Al", "Al", "Al", "Al", "Al", "Al", "Al", "Al", "Al", "Al", "Al", "Al", "Al", "Al", "Al", "Al", "Al", "Al", "Al"], "cell": [[7.9864, 0.0, 0.0], [0.0, 8.929067, 0.0], [1.963323, -0.967316, 20.647925]], "positions": [[3.966998, 7.954871, 16.511171], [3.971349, 5.287502, 17.002582], [1.945189, 7.049205, 18.01004], [1.985054, 4.405814, 18.929095], [3.968501, 6.184464, 19.768933], [9.953175, -0.951093, 20.692664], [2.004248, 1.819097, 0.962406], [4.003302, 3.580163, 1.787648], [3.99914, 0.929754, 2.731156], [2.000952, 2.695769, 3.675493], [1.999679, 0.020277, 4.343177], [1.881168, 6.083096, 15.116034], [3.983811, 8.086309, 13.892887], [1.898121, 0.930044, 13.022317], [1.944777, 7.102855, 12.081205], [3.986137, 0.035899, 11.118296], [7.98072, 6.240493, 10.273266], [1.990835, 8.021659, 9.430476], [3.98977, 0.932517, 8.480816], [3.991224, 7.148428, 7.567029], [1.99265, 0.011844, 6.872507], [3.995507, 1.831792, 5.605984], [5.997924, 3.493479, 16.351868], [5.962403, 0.830199, 17.044519], [3.969585, 2.611597, 17.98354], [3.96919, -0.024882, 18.987624], [5.968634, 1.719535, 19.780156], [3.968273, 3.513037, 20.688702], [3.998316, 6.274734, 0.940816], [5.996919, 8.041845, 1.79098], [5.99428, 5.393481, 2.731006], [3.996572, 7.157429, 3.666473], [3.996503, 4.488209, 4.349268], [3.968521, 1.912387, 15.134014], [6.004422, 3.539792, 13.789917], [3.983483, 5.290964, 13.092025], [3.983673, 2.615092, 12.158963], [5.968104, 4.472689, 11.183894], [1.98869, 1.797489, 10.288333], [3.988602, 3.559963, 9.461915], [5.977933, 5.382526, 8.510215], [5.990835, 2.689591, 7.550443], [3.991056, 4.475685, 6.883349], [5.988348, 6.29248, 5.608616], [7.963698, 7.954055, 16.340133], [7.964196, 5.279139, 17.095735], [5.991272, 7.049635, 18.006654], [5.953798, 4.40654, 18.928106], [7.961331, 6.171504, 19.801128], [5.968862, -0.951546, 20.691556], [5.99751, 1.810471, 0.933835], [7.990027, 3.57882, 1.786045], [7.991345, 0.929919, 2.733515], [5.992718, 2.693156, 3.664078], [5.991881, 0.021922, 4.343242], [6.067416, 6.077583, 15.112228], [7.974759, 7.997715, 13.783647], [6.067013, 0.928208, 13.01614], [6.025114, 7.101778, 12.07836], [7.979968, 0.01628, 11.15555], [3.987159, 6.263285, 10.344376], [5.987269, 8.02174, 9.429708], [7.983026, 0.919301, 8.500365], [7.984118, 7.149627, 7.546168], [5.988961, 0.012156, 6.87198], [7.986183, 1.831173, 5.610664], [1.943702, 3.493755, 16.352506], [1.976504, 0.831141, 17.045219], [7.962212, 2.581279, 17.994154], [7.961497, -0.060017, 18.919867], [1.968592, 1.719187, 19.779268], [7.961173, 3.513996, 20.679889], [7.99604, 6.274481, 0.941793], [2.003062, 8.040735, 1.785042], [2.002247, 5.392816, 2.732016], [7.990105, 7.157242, 3.668766], [7.987815, 4.48627, 4.344192], [7.96516, 1.668595, 15.079861], [1.958805, 3.545225, 13.790192], [7.97474, 5.345901, 13.053227], [7.978098, 2.707783, 12.072159], [2.003717, 4.474411, 11.183953], [5.985621, 1.797727, 10.286804], [7.982603, 3.565172, 9.43062], [2.001581, 5.382582, 8.509465], [1.991261, 2.689355, 7.5496], [7.98359, 4.484713, 6.87475], [2.000166, 6.292392, 5.609048]]}, "relaxed_by_dft_angstrom": {"symbols": ["Al", "Al", "Al", "Al", "Al", "Al", "Al", "Al", "Al", "Al", "Al", "Al", "Sn", "Al", "Al", "Al", "Al", "Al", "Al", "Al", "Al", "Al", "Al", "Al", "Al", "Al", "Al", "Al", "Al", "Al", "Al", "Al", "Al", "Al", "Al", "Al", "Al", "Al", "Al", "Al", "Al", "Al", "Al", "Al", "Al", "Al", "Al", "Al", "Al", "Al", "Al", "Al", "Al", "Al", "Al", "Al", "Al", "Al", "Al", "Al", "Al", "Al", "Al", "Al", "Al", "Al", "Al", "Al", "Al", "Al", "Al", "Al", "Al", "Al", "Al", "Al", "Al", "Al", "Al", "Al", "Al", "Al", "Al", "Al", "Al", "Al", "Al", "Al"], "cell": [[7.9864, 0.0, 0.0], [0.0, 8.929067, 0.0], [1.963323, -0.967316, 20.647925]], "positions": [[3.967547, 7.951336, 16.487532], [3.970476, 5.284653, 17.025588], [1.950665, 7.056995, 18.00043], [1.980067, 4.411476, 18.928885], [3.967411, 6.186149, 19.76897], [9.953279, -0.954189, 20.6885], [2.002785, 1.811281, 0.955104], [4.000745, 3.57508, 1.787519], [4.000963, 0.929684, 2.728886], [2.003137, 2.700501, 3.670415], [2.002949, 0.028296, 4.341287], [1.874532, 6.070719, 15.11698], [3.986687, 8.078611, 13.880156], [1.917967, 0.934004, 13.017612], [1.949453, 7.10978, 12.086158], [3.985977, 0.038897, 11.120475], [7.980388, 6.240894, 10.28946], [1.987431, 8.016335, 9.443844], [3.987136, 0.918042, 8.483242], [3.989806, 7.144986, 7.578856], [1.990117, 0.008187, 6.874344], [3.995804, 1.843098, 5.607542], [5.991813, 3.488566, 16.351568], [5.968836, 0.831616, 17.05545], [3.968573, 2.605176, 17.985025], [3.967864, -0.02998, 18.973032], [5.965199, 1.719164, 19.782304], [3.966524, 3.510762, 20.685562], [3.996607, 6.269406, 0.93737], [5.995618, 8.036878, 1.790997], [5.994911, 5.39418, 2.728021], [3.998341, 7.161468, 3.660966], [3.999578, 4.49608, 4.350211], [3.97218, 1.888564, 15.112621], [5.996213, 3.545307, 13.787097], [3.985431, 5.306325, 13.067262], [3.985378, 2.649169, 12.134943], [5.977274, 4.477595, 11.183252], [1.988831, 1.787665, 10.295113], [3.986892, 3.548186, 9.464572], [5.979099, 5.374837, 8.514011], [5.987092, 2.683993, 7.565744], [3.988855, 4.477085, 6.888563], [5.99118, 6.306749, 5.612288], [7.962547, 7.954447, 16.332768], [7.963223, 5.280223, 17.100309], [5.985123, 7.056824, 17.999225], [5.956079, 4.41116, 18.929106], [7.960385, 6.176752, 19.797167], [5.966711, -0.95398, 20.688054], [5.996, 1.803157, 0.933809], [7.990571, 3.574992, 1.788013], [7.991343, 0.930465, 2.730629], [5.9934, 2.698053, 3.659984], [5.994859, 0.03198, 4.345894], [6.076184, 6.067772, 15.113141], [7.978415, 8.009168, 13.773656], [6.051929, 0.932201, 13.01379], [6.02361, 7.11044, 12.083759], [7.980244, 0.022529, 11.15898], [3.986753, 6.253992, 10.323378], [5.987636, 8.016531, 9.444381], [7.981855, 0.913693, 8.500798], [7.981826, 7.144351, 7.569], [5.987846, 0.010745, 6.877303], [7.98746, 1.844338, 5.610124], [1.948279, 3.488475, 16.351825], [1.970802, 0.83192, 17.056406], [7.961427, 2.590649, 17.995352], [7.960842, -0.056002, 18.919583], [1.969398, 1.718559, 19.782054], [7.96012, 3.509246, 20.682812], [7.995744, 6.269207, 0.938166], [2.002745, 8.037128, 1.781828], [2.004017, 5.392601, 2.729388], [7.991425, 7.161468, 3.659874], [7.991212, 4.495687, 4.345851], [7.969164, 1.675504, 15.066845], [1.970877, 3.549611, 13.786799], [7.976018, 5.34878, 13.047522], [7.979146, 2.69448, 12.090738], [1.994234, 4.478059, 11.183203], [5.984898, 1.787611, 10.294819], [7.980776, 3.554341, 9.443607], [1.996263, 5.375539, 8.512682], [1.990967, 2.682534, 7.564592], [7.982028, 4.484274, 6.879834], [1.998492, 6.302172, 5.612614]]}}, {"cell": "clean Σ9(221) tilt boundary", "dft_version": "0.2.0", "k_mesh": [6, 6, 2], "energy_eV": -51873.95274300951, "stress_GPa": [[0.6653, -0.0, -0.0], [-0.0, 0.4298, -0.0756], [-0.0, -0.0756, -0.1205]], "total_site_moment_bohr_magnetons": 0.0, "start_made_by": "relaxation in the learned potential PET-OMat", "start_angstrom": {"symbols": ["Al", "Al", "Al", "Al", "Al", "Al", "Al", "Al", "Al", "Al", "Al", "Al", "Al", "Al", "Al", "Al", "Al", "Al", "Al", "Al", "Al", "Al", "Al", "Al", "Al", "Al", "Al", "Al", "Al", "Al", "Al", "Al", "Al", "Al", "Al", "Al", "Al", "Al", "Al", "Al", "Al", "Al", "Al", "Al", "Al", "Al", "Al", "Al", "Al", "Al", "Al", "Al", "Al", "Al", "Al", "Al", "Al", "Al", "Al", "Al", "Al", "Al", "Al", "Al", "Al", "Al", "Al", "Al", "Al", "Al", "Al", "Al", "Al", "Al", "Al", "Al", "Al", "Al", "Al", "Al", "Al", "Al", "Al", "Al", "Al", "Al", "Al", "Al", "Al", "Al", "Al", "Al", "Al", "Al", "Al", "Al"], "cell": [[8.470856, 0.0, 0.0], [0.0, 8.470856, 0.0], [-0.0, -1.976533, 22.169873]], "positions": [[0.696981, 6.234235, 17.330133], [2.10879, 0.186205, 16.924385], [0.696981, 1.96728, 18.621892], [2.10879, 4.391044, 18.980704], [0.696981, -1.683618, 19.920353], [2.10879, 0.587889, 20.543976], [0.696981, 2.988031, 21.191383], [2.10879, 5.304702, 21.759375], [0.696981, 1.185464, 0.437215], [2.10879, 3.502134, 1.005208], [0.696981, 5.902277, 1.652615], [2.10879, 8.173784, 2.276238], [0.696981, 2.099122, 3.215887], [2.10879, 4.522885, 3.574698], [0.696981, 6.30396, 5.272205], [2.10879, 0.255931, 4.866457], [0.696981, 2.575184, 16.034259], [2.10879, 4.859469, 15.412936], [0.696981, -1.197228, 14.764753], [2.10879, 1.113983, 14.130154], [0.696981, 3.473735, 13.374828], [2.10879, 5.840253, 12.779496], [0.696981, -0.286709, 12.099228], [2.10879, 2.048191, 11.437266], [0.696981, 4.441974, 10.759324], [2.10879, 6.776875, 10.097363], [0.696981, 0.649913, 9.417095], [2.10879, 3.016431, 8.821762], [0.696981, 5.376183, 8.066436], [2.10879, 7.687393, 7.431838], [0.696981, 1.630697, 6.783655], [2.10879, 3.914982, 6.162332], [3.5206, 6.234235, 17.330133], [4.932409, 0.186205, 16.924385], [3.5206, 1.96728, 18.621892], [4.932409, 4.391044, 18.980704], [3.5206, -1.683618, 19.920353], [4.932409, 0.587889, 20.543976], [3.5206, 2.988031, 21.191383], [4.932409, 5.304702, 21.759375], [3.5206, 1.185464, 0.437215], [4.932409, 3.502134, 1.005208], [3.5206, 5.902277, 1.652615], [4.932409, 8.173784, 2.276238], [3.5206, 2.099122, 3.215887], [4.932409, 4.522885, 3.574698], [3.5206, 6.30396, 5.272205], [4.932409, 0.255931, 4.866457], [3.5206, 2.575184, 16.034259], [4.932409, 4.859469, 15.412936], [3.5206, -1.197228, 14.764753], [4.932409, 1.113983, 14.130154], [3.5206, 3.473735, 13.374828], [4.932409, 5.840253, 12.779496], [3.5206, -0.286709, 12.099228], [4.932409, 2.048191, 11.437266], [3.5206, 4.441974, 10.759324], [4.932409, 6.776875, 10.097363], [3.5206, 0.649913, 9.417095], [4.932409, 3.016431, 8.821762], [3.5206, 5.376183, 8.066436], [4.932409, 7.687393, 7.431838], [3.5206, 1.630697, 6.783655], [4.932409, 3.914982, 6.162332], [6.344218, 6.234235, 17.330133], [7.756028, 0.186205, 16.924385], [6.344218, 1.96728, 18.621892], [7.756028, 4.391044, 18.980704], [6.344218, -1.683618, 19.920353], [7.756028, 0.587889, 20.543976], [6.344218, 2.988031, 21.191383], [7.756028, 5.304702, 21.759375], [6.344218, 1.185464, 0.437215], [7.756028, 3.502134, 1.005208], [6.344218, 5.902277, 1.652615], [7.756028, 8.173784, 2.276238], [6.344218, 2.099122, 3.215887], [7.756028, 4.522885, 3.574698], [6.344218, 6.30396, 5.272205], [7.756028, 0.255931, 4.866457], [6.344218, 2.575184, 16.034259], [7.756028, 4.859469, 15.412936], [6.344218, -1.197228, 14.764753], [7.756028, 1.113983, 14.130154], [6.344218, 3.473735, 13.374828], [7.756028, 5.840253, 12.779496], [6.344218, -0.286709, 12.099228], [7.756028, 2.048191, 11.437266], [6.344218, 4.441974, 10.759324], [7.756028, 6.776875, 10.097363], [6.344218, 0.649913, 9.417095], [7.756028, 3.016431, 8.821762], [6.344218, 5.376183, 8.066436], [7.756028, 7.687393, 7.431838], [6.344218, 1.630697, 6.783655], [7.756028, 3.914982, 6.162332]]}, "relaxed_by_dft_angstrom": {"symbols": ["Al", "Al", "Al", "Al", "Al", "Al", "Al", "Al", "Al", "Al", "Al", "Al", "Al", "Al", "Al", "Al", "Al", "Al", "Al", "Al", "Al", "Al", "Al", "Al", "Al", "Al", "Al", "Al", "Al", "Al", "Al", "Al", "Al", "Al", "Al", "Al", "Al", "Al", "Al", "Al", "Al", "Al", "Al", "Al", "Al", "Al", "Al", "Al", "Al", "Al", "Al", "Al", "Al", "Al", "Al", "Al", "Al", "Al", "Al", "Al", "Al", "Al", "Al", "Al", "Al", "Al", "Al", "Al", "Al", "Al", "Al", "Al", "Al", "Al", "Al", "Al", "Al", "Al", "Al", "Al", "Al", "Al", "Al", "Al", "Al", "Al", "Al", "Al", "Al", "Al", "Al", "Al", "Al", "Al", "Al", "Al"], "cell": [[8.470856, 0.0, 0.0], [0.0, 8.470856, 0.0], [0.0, -1.976533, 22.169873]], "positions": [[0.696981, 6.229001, 17.336479], [2.10879, 0.177222, 16.872557], [0.696981, 1.940327, 18.605692], [2.10879, 4.371226, 19.00581], [0.696981, -1.684727, 19.921226], [2.10879, 0.599334, 20.554629], [0.696981, 2.985345, 21.175423], [2.10879, 5.308832, 21.767718], [0.696981, 1.181334, 0.428872], [2.10879, 3.50482, 1.021167], [0.696981, 5.890831, 1.641961], [2.10879, 8.174893, 2.275364], [0.696981, 2.118939, 3.190781], [2.10879, 4.549839, 3.590899], [0.696981, 6.312944, 5.324033], [2.10879, 0.261165, 4.860111], [0.696981, 2.576846, 16.02574], [2.10879, 4.871409, 15.406802], [0.696981, -1.206397, 14.759712], [2.10879, 1.113511, 14.11714], [0.696981, 3.477314, 13.383515], [2.10879, 5.834682, 12.773413], [0.696981, -0.284554, 12.097152], [2.10879, 2.055143, 11.438552], [0.696981, 4.435023, 10.758039], [2.10879, 6.774719, 10.099438], [0.696981, 0.655483, 9.423177], [2.10879, 3.012851, 8.813076], [0.696981, 5.376655, 8.079451], [2.10879, 7.696562, 7.436878], [0.696981, 1.618757, 6.789789], [2.10879, 3.913319, 6.170851], [3.5206, 6.229001, 17.336479], [4.932409, 0.177222, 16.872557], [3.5206, 1.940327, 18.605692], [4.932409, 4.371226, 19.00581], [3.5206, -1.684727, 19.921226], [4.932409, 0.599334, 20.554629], [3.5206, 2.985345, 21.175423], [4.932409, 5.308832, 21.767718], [3.5206, 1.181334, 0.428872], [4.932409, 3.50482, 1.021167], [3.5206, 5.890831, 1.641961], [4.932409, 8.174893, 2.275364], [3.5206, 2.118939, 3.190781], [4.932409, 4.549839, 3.590899], [3.5206, 6.312944, 5.324033], [4.932409, 0.261165, 4.860111], [3.5206, 2.576846, 16.02574], [4.932409, 4.871409, 15.406802], [3.5206, -1.206397, 14.759712], [4.932409, 1.113511, 14.11714], [3.5206, 3.477314, 13.383515], [4.932409, 5.834682, 12.773413], [3.5206, -0.284554, 12.097152], [4.932409, 2.055143, 11.438552], [3.5206, 4.435023, 10.758039], [4.932409, 6.774719, 10.099438], [3.5206, 0.655483, 9.423177], [4.932409, 3.012851, 8.813076], [3.5206, 5.376655, 8.079451], [4.932409, 7.696562, 7.436878], [3.5206, 1.618757, 6.789789], [4.932409, 3.913319, 6.170851], [6.344218, 6.229001, 17.336479], [7.756028, 0.177222, 16.872557], [6.344218, 1.940327, 18.605692], [7.756028, 4.371226, 19.00581], [6.344218, -1.684727, 19.921226], [7.756028, 0.599334, 20.554629], [6.344218, 2.985345, 21.175423], [7.756028, 5.308832, 21.767718], [6.344218, 1.181334, 0.428872], [7.756028, 3.50482, 1.021167], [6.344218, 5.890831, 1.641961], [7.756028, 8.174893, 2.275364], [6.344218, 2.118939, 3.190781], [7.756028, 4.549839, 3.590899], [6.344218, 6.312944, 5.324033], [7.756028, 0.261165, 4.860111], [6.344218, 2.576846, 16.02574], [7.756028, 4.871409, 15.406802], [6.344218, -1.206397, 14.759712], [7.756028, 1.113511, 14.11714], [6.344218, 3.477314, 13.383515], [7.756028, 5.834682, 12.773413], [6.344218, -0.284554, 12.097152], [7.756028, 2.055143, 11.438552], [6.344218, 4.435023, 10.758039], [7.756028, 6.774719, 10.099438], [6.344218, 0.655483, 9.423177], [7.756028, 3.012851, 8.813076], [6.344218, 5.376655, 8.079451], [7.756028, 7.696562, 7.436878], [6.344218, 1.618757, 6.789789], [7.756028, 3.913319, 6.170851]]}}, {"cell": "Σ9(221) tilt boundary with one Sn", "site": "in place of one Al, with the grains slid, 14 neighbours at 2.89–3.35 Å and the next at 4.23", "energy_from_the_grain_eV": -0.613, "k_mesh": [6, 6, 2], "energy_eV": -57371.66457353363, "stress_GPa": [[0.118, -0.0, -0.0], [-0.0, -0.0885, 0.1424], [-0.0, 0.1424, -0.3394]], "total_site_moment_bohr_magnetons": 0.0, "start_made_by": "relaxation in the learned potential PET-OMat", "start_angstrom": {"symbols": ["Al", "Al", "Al", "Al", "Al", "Al", "Al", "Al", "Al", "Al", "Al", "Al", "Al", "Al", "Al", "Al", "Al", "Al", "Al", "Al", "Al", "Al", "Al", "Al", "Al", "Al", "Al", "Al", "Al", "Al", "Al", "Al", "Al", "Al", "Al", "Al", "Al", "Al", "Al", "Al", "Al", "Al", "Al", "Al", "Al", "Al", "Al", "Al", "Al", "Al", "Al", "Al", "Al", "Al", "Al", "Al", "Al", "Al", "Al", "Al", "Al", "Al", "Sn", "Al", "Al", "Al", "Al", "Al", "Al", "Al", "Al", "Al", "Al", "Al", "Al", "Al", "Al", "Al", "Al", "Al", "Al", "Al", "Al", "Al", "Al", "Al", "Al", "Al", "Al", "Al", "Al", "Al", "Al", "Al", "Al", "Al"], "cell": [[8.470856, 0.0, 0.0], [0.0, 8.470856, 0.0], [0.0, -1.976533, 22.169873]], "positions": [[0.697943, 6.966654, 17.553022], [2.10962, 0.782536, 16.835653], [0.698137, 2.223026, 18.754081], [2.109634, 4.527593, 18.205934], [0.698276, -2.518665, 20.087279], [2.109636, -0.077647, 19.768204], [0.695256, 1.80441, 21.355523], [2.108891, 4.231267, 21.795193], [0.698406, 0.216556, 0.452864], [2.110305, 2.468173, 1.153276], [0.693461, 4.833404, 1.754201], [2.108387, 7.194402, 2.294088], [0.711383, 1.12435, 3.173826], [2.096961, 3.446419, 3.80228], [0.673918, 5.84057, 4.371931], [2.095956, -0.402992, 4.998795], [0.697506, 3.158068, 16.130189], [2.109614, 5.529353, 15.5534], [0.697589, -0.626389, 14.865301], [2.109051, 1.720735, 14.192785], [0.697055, 4.096036, 13.5419], [2.108749, 6.419621, 12.884088], [0.698597, 0.325381, 12.20686], [2.111533, 2.673477, 11.560078], [0.691502, 4.987366, 10.86185], [2.108712, 7.348827, 10.283539], [0.709046, 1.270439, 9.533463], [2.097311, 3.547443, 8.8581], [0.668191, 5.961225, 8.270506], [2.073802, 8.262488, 7.655494], [0.641111, 2.006487, 6.180918], [2.068002, 4.623779, 6.332074], [3.521544, 6.966566, 17.553467], [4.933468, 0.782536, 16.835653], [3.521544, 2.223091, 18.750963], [4.933454, 4.527593, 18.205934], [3.521544, -2.519169, 20.086821], [4.933451, -0.077647, 19.768204], [3.521544, 1.809689, 21.351014], [4.934196, 4.231267, 21.795193], [3.521544, 0.212185, 0.452897], [4.932783, 2.468173, 1.153276], [3.521544, 4.83048, 1.751061], [4.934701, 7.194402, 2.294088], [3.521544, 1.111356, 3.158022], [4.946127, 3.446419, 3.80228], [3.521544, 5.823778, 4.375811], [4.947131, -0.402992, 4.998795], [3.521544, 3.158475, 16.128673], [4.933474, 5.529353, 15.5534], [3.521544, -0.626288, 14.866669], [4.934037, 1.720735, 14.192785], [3.521544, 4.09711, 13.541656], [4.934339, 6.419621, 12.884088], [3.521544, 0.321961, 12.208885], [4.931554, 2.673477, 11.560078], [3.521544, 4.987058, 10.86189], [4.934375, 7.348827, 10.283539], [3.521544, 1.256994, 9.536985], [4.945777, 3.547443, 8.8581], [3.521544, 5.960006, 8.267261], [4.969285, 8.262488, 7.655494], [3.521544, 2.071372, 6.346113], [4.975086, 4.623779, 6.332074], [6.345144, 6.966654, 17.553022], [7.756972, 0.782789, 16.836028], [6.34495, 2.223026, 18.754081], [7.756972, 4.528107, 18.208117], [6.344812, -2.518665, 20.087279], [7.756972, -0.078136, 19.764916], [6.347831, 1.80441, 21.355523], [7.756972, 4.230648, 21.794633], [6.344682, 0.216556, 0.452864], [7.756972, 2.464492, 1.168071], [6.349627, 4.833404, 1.754201], [7.756972, 7.213009, 2.295699], [6.331704, 1.12435, 3.173826], [7.756972, 3.413495, 3.825181], [6.369169, 5.84057, 4.371931], [7.756972, -0.340791, 4.999226], [6.345582, 3.158068, 16.130189], [7.756972, 5.529488, 15.55401], [6.345499, -0.626389, 14.865301], [7.756972, 1.720712, 14.191061], [6.346033, 4.096036, 13.5419], [7.756972, 6.422638, 12.881711], [6.34449, 0.325381, 12.20686], [7.756972, 2.671996, 11.553421], [6.351585, 4.987366, 10.86185], [7.756972, 7.366775, 10.277989], [6.334041, 1.270439, 9.533463], [7.756972, 3.496132, 8.817773], [6.374896, 5.961225, 8.270506], [7.756972, 8.356899, 7.638036], [6.401977, 2.006487, 6.180918], [7.756972, 4.510247, 6.327636]]}, "relaxed_by_dft_angstrom": {"symbols": ["Al", "Al", "Al", "Al", "Al", "Al", "Al", "Al", "Al", "Al", "Al", "Al", "Al", "Al", "Al", "Al", "Al", "Al", "Al", "Al", "Al", "Al", "Al", "Al", "Al", "Al", "Al", "Al", "Al", "Al", "Al", "Al", "Al", "Al", "Al", "Al", "Al", "Al", "Al", "Al", "Al", "Al", "Al", "Al", "Al", "Al", "Al", "Al", "Al", "Al", "Al", "Al", "Al", "Al", "Al", "Al", "Al", "Al", "Al", "Al", "Al", "Al", "Sn", "Al", "Al", "Al", "Al", "Al", "Al", "Al", "Al", "Al", "Al", "Al", "Al", "Al", "Al", "Al", "Al", "Al", "Al", "Al", "Al", "Al", "Al", "Al", "Al", "Al", "Al", "Al", "Al", "Al", "Al", "Al", "Al", "Al"], "cell": [[8.470856, 0.0, 0.0], [0.0, 8.470856, 0.0], [0.0, -1.976533, 22.169873]], "positions": [[0.699055, 6.956358, 17.535039], [2.109594, 0.786093, 16.880489], [0.699275, 2.245126, 18.764412], [2.109778, 4.552867, 18.176858], [0.698057, -2.520089, 20.090561], [2.110101, -0.106921, 19.712794], [0.69393, 1.794678, 21.36487], [2.108912, 4.224768, 21.811453], [0.69831, 0.21163, 0.471594], [2.109189, 2.474855, 1.1442], [0.695358, 4.844403, 1.767064], [2.10798, 7.193748, 2.325104], [0.705755, 1.101216, 3.203735], [2.099752, 3.416248, 3.79759], [0.681436, 5.827864, 4.340722], [2.10309, -0.38812, 5.014179], [0.697294, 3.151846, 16.14828], [2.110311, 5.505342, 15.549075], [0.697808, -0.617343, 14.864621], [2.108911, 1.72397, 14.205005], [0.69746, 4.088868, 13.527218], [2.108467, 6.426298, 12.883559], [0.699115, 0.323523, 12.204387], [2.111777, 2.664626, 11.560699], [0.691126, 5.006852, 10.863256], [2.108335, 7.356441, 10.263285], [0.707617, 1.270263, 9.537662], [2.096278, 3.568215, 8.884957], [0.671723, 5.978554, 8.244172], [2.076304, 8.281208, 7.650375], [0.640739, 2.020834, 6.120956], [2.063084, 4.595977, 6.335676], [3.521544, 6.957753, 17.53733], [4.933494, 0.786093, 16.880489], [3.521544, 2.243645, 18.762014], [4.933309, 4.552867, 18.176858], [3.521544, -2.523475, 20.090001], [4.932986, -0.106921, 19.712794], [3.521544, 1.798706, 21.360193], [4.934176, 4.224768, 21.811453], [3.521544, 0.210056, 0.469265], [4.933899, 2.474855, 1.1442], [3.521544, 4.843667, 1.762384], [4.935107, 7.193748, 2.325104], [3.521544, 1.086864, 3.173753], [4.943335, 3.416248, 3.79759], [3.521544, 5.805235, 4.349132], [4.939997, -0.38812, 5.014179], [3.521544, 3.15284, 16.147479], [4.932776, 5.505342, 15.549075], [3.521544, -0.617547, 14.865584], [4.934177, 1.72397, 14.205005], [3.521544, 4.090125, 13.529698], [4.934621, 6.426298, 12.883559], [3.521544, 0.318749, 12.206403], [4.931311, 2.664626, 11.560699], [3.521544, 5.006348, 10.86573], [4.934753, 7.356441, 10.263285], [3.521544, 1.255924, 9.546839], [4.94681, 3.568215, 8.884957], [3.521544, 5.970146, 8.236076], [4.966784, 8.281208, 7.650375], [3.521544, 2.094374, 6.372423], [4.980004, 4.595977, 6.335676], [6.344033, 6.956358, 17.535039], [7.756972, 0.785857, 16.879859], [6.343813, 2.245126, 18.764412], [7.756972, 4.553525, 18.181148], [6.345031, -2.520089, 20.090561], [7.756972, -0.104599, 19.697459], [6.349157, 1.794678, 21.36487], [7.756972, 4.225177, 21.808816], [6.344778, 0.21163, 0.471594], [7.756972, 2.470414, 1.159727], [6.347729, 4.844403, 1.767064], [7.756972, 7.206821, 2.327334], [6.337333, 1.101216, 3.203735], [7.756972, 3.400921, 3.812243], [6.361652, 5.827864, 4.340722], [7.756972, -0.35155, 5.01963], [6.345794, 3.151846, 16.14828], [7.756972, 5.505839, 15.55042], [6.345279, -0.617343, 14.864621], [7.756972, 1.72419, 14.202207], [6.345628, 4.088868, 13.527218], [7.756972, 6.429717, 12.882879], [6.343972, 0.323523, 12.204387], [7.756972, 2.6636, 11.552235], [6.351962, 5.006852, 10.863256], [7.756972, 7.376046, 10.258936], [6.335471, 1.270263, 9.537662], [7.756972, 3.520568, 8.84497], [6.371365, 5.978554, 8.244172], [7.756972, 8.379077, 7.636138], [6.402349, 2.020834, 6.120956], [7.756972, 4.502541, 6.329089]]}}, {"cell": "Σ9(221) tilt boundary with one Sn", "site": "in place of one Al, with the grains slid, 10 neighbours at 2.69–3.29 Å and the next at 3.75", "energy_from_the_grain_eV": -0.485, "k_mesh": [6, 6, 2], "energy_eV": -57371.52823971872, "stress_GPa": [[0.2066, -0.0, -0.0], [-0.0, -0.0059, -0.2098], [-0.0, -0.2098, -0.5991]], "total_site_moment_bohr_magnetons": 0.0, "start_made_by": "relaxation in the learned potential PET-OMat", "start_angstrom": {"symbols": ["Al", "Al", "Al", "Al", "Al", "Al", "Al", "Al", "Al", "Al", "Al", "Al", "Al", "Al", "Al", "Al", "Al", "Al", "Al", "Al", "Al", "Al", "Al", "Al", "Al", "Al", "Al", "Al", "Al", "Sn", "Al", "Al", "Al", "Al", "Al", "Al", "Al", "Al", "Al", "Al", "Al", "Al", "Al", "Al", "Al", "Al", "Al", "Al", "Al", "Al", "Al", "Al", "Al", "Al", "Al", "Al", "Al", "Al", "Al", "Al", "Al", "Al", "Al", "Al", "Al", "Al", "Al", "Al", "Al", "Al", "Al", "Al", "Al", "Al", "Al", "Al", "Al", "Al", "Al", "Al", "Al", "Al", "Al", "Al", "Al", "Al", "Al", "Al", "Al", "Al", "Al", "Al", "Al", "Al", "Al", "Al"], "cell": [[8.470856, 0.0, 0.0], [0.0, 8.470856, 0.0], [0.0, -1.976533, 22.169873]], "positions": [[0.697991, 6.730063, 17.48845], [2.109735, 0.523198, 16.783843], [0.697871, 1.869825, 18.724379], [2.109735, 4.284791, 18.316849], [0.694417, -2.47967, 20.029466], [2.109735, -0.032197, 20.319279], [0.69615, 2.290422, 21.326106], [2.109735, 4.576409, 21.91127], [0.694666, 0.531021, 0.363881], [2.109735, 2.826805, 1.041564], [0.694326, 5.158433, 1.822388], [2.109735, 7.528769, 2.282816], [0.670299, 1.47688, 2.994263], [2.109735, 3.722415, 3.761152], [0.69244, 6.176423, 4.482692], [2.109735, 0.068562, 4.793615], [0.697718, 2.939062, 16.164108], [2.109735, 5.27908, 15.564691], [0.695958, -0.864404, 14.811228], [2.109735, 1.515126, 14.19238], [0.69568, 3.873898, 13.552898], [2.109735, 6.183906, 12.880284], [0.696974, 0.12625, 12.21544], [2.109735, 2.484957, 11.547391], [0.700236, 4.761508, 10.847561], [2.109735, 7.145861, 10.318923], [0.672169, 1.10584, 9.593465], [2.109735, 3.296608, 8.705577], [0.670654, 5.773386, 8.320827], [2.109735, 8.214195, 7.486954], [0.68446, 2.240648, 6.012778], [2.109735, 4.645211, 6.28977], [3.521479, 6.730063, 17.48845], [4.933573, 0.522328, 16.783442], [3.521598, 1.869825, 18.724379], [4.933457, 4.284942, 18.311166], [3.525052, -2.47967, 20.029466], [4.936414, -0.03225, 20.315258], [3.523319, 2.290422, 21.326106], [4.932249, 4.588462, 21.942135], [3.524804, 0.531021, 0.363881], [4.941341, 2.828599, 1.028322], [3.525143, 5.158433, 1.822388], [4.934021, 7.544283, 2.344106], [3.549171, 1.47688, 2.994263], [4.943559, 3.724335, 3.76028], [3.527029, 6.176423, 4.482692], [4.940661, 0.058352, 4.979862], [3.521752, 2.939062, 16.164108], [4.93373, 5.282528, 15.559793], [3.523511, -0.864404, 14.811228], [4.935494, 1.514017, 14.193578], [3.523789, 3.873898, 13.552898], [4.933767, 6.190059, 12.856669], [3.522495, 0.12625, 12.21544], [4.945062, 2.493184, 11.551514], [3.519233, 4.761508, 10.847561], [4.928202, 7.182019, 10.27594], [3.547301, 1.10584, 9.593465], [4.92291, 3.329598, 8.735992], [3.548815, 5.773386, 8.320827], [4.985019, 8.181917, 7.631781], [3.53501, 2.240648, 6.012778], [4.9475, 4.601712, 6.282374], [6.345163, 6.73094, 17.49078], [7.756753, 0.522328, 16.783442], [6.345163, 1.870169, 18.71932], [7.756869, 4.284942, 18.311166], [6.345163, -2.485551, 20.03261], [7.753911, -0.03225, 20.315258], [6.345163, 2.30279, 21.314611], [7.758076, 4.588462, 21.942135], [6.345163, 0.525979, 0.376901], [7.748985, 2.828599, 1.028322], [6.345163, 5.168052, 1.816279], [7.756304, 7.544283, 2.344106], [6.345163, 1.454315, 3.035103], [7.746766, 3.724335, 3.76028], [6.345163, 6.171198, 4.498344], [7.749665, 0.058352, 4.979862], [6.345163, 2.941066, 16.161716], [7.756595, 5.282528, 15.559793], [6.345163, -0.865251, 14.805424], [7.754831, 1.514017, 14.193578], [6.345163, 3.883467, 13.549358], [7.756558, 6.190059, 12.856669], [6.345163, 0.127744, 12.197323], [7.745263, 2.493184, 11.551514], [6.345163, 4.783301, 10.812622], [7.762123, 7.182019, 10.27594], [6.345163, 1.117402, 9.533697], [7.767415, 3.329598, 8.735992], [6.345163, 5.84366, 8.275126], [7.705306, 8.181917, 7.631781], [6.345163, 2.061752, 6.485348], [7.742825, 4.601712, 6.282374]]}, "relaxed_by_dft_angstrom": {"symbols": ["Al", "Al", "Al", "Al", "Al", "Al", "Al", "Al", "Al", "Al", "Al", "Al", "Al", "Al", "Al", "Al", "Al", "Al", "Al", "Al", "Al", "Al", "Al", "Al", "Al", "Al", "Al", "Al", "Al", "Sn", "Al", "Al", "Al", "Al", "Al", "Al", "Al", "Al", "Al", "Al", "Al", "Al", "Al", "Al", "Al", "Al", "Al", "Al", "Al", "Al", "Al", "Al", "Al", "Al", "Al", "Al", "Al", "Al", "Al", "Al", "Al", "Al", "Al", "Al", "Al", "Al", "Al", "Al", "Al", "Al", "Al", "Al", "Al", "Al", "Al", "Al", "Al", "Al", "Al", "Al", "Al", "Al", "Al", "Al", "Al", "Al", "Al", "Al", "Al", "Al", "Al", "Al", "Al", "Al", "Al", "Al"], "cell": [[8.470856, 0.0, 0.0], [0.0, 8.470856, 0.0], [0.0, -1.976533, 22.169873]], "positions": [[0.697629, 6.726877, 17.467789], [2.109735, 0.536651, 16.832304], [0.695499, 1.884976, 18.74485], [2.109735, 4.293971, 18.268676], [0.695565, -2.48692, 20.013459], [2.109735, -0.060307, 20.343362], [0.696357, 2.296699, 21.340136], [2.109735, 4.589673, 21.913517], [0.695712, 0.526748, 0.370454], [2.109735, 2.825443, 1.029632], [0.694283, 5.168734, 1.81889], [2.109735, 7.528903, 2.317403], [0.68054, 1.449638, 3.034716], [2.109735, 3.710136, 3.751812], [0.688904, 6.167556, 4.433232], [2.109735, 0.064546, 4.847014], [0.698011, 2.930369, 16.173818], [2.109735, 5.26172, 15.553023], [0.695486, -0.84966, 14.81637], [2.109735, 1.511648, 14.202387], [0.695631, 3.866629, 13.531364], [2.109735, 6.196188, 12.879465], [0.6968, 0.12577, 12.206244], [2.109735, 2.470431, 11.542271], [0.701401, 4.779645, 10.845122], [2.109735, 7.156438, 10.310432], [0.673235, 1.103449, 9.57826], [2.109735, 3.323551, 8.731652], [0.675501, 5.773703, 8.298591], [2.109735, 8.193031, 7.510964], [0.683977, 2.273306, 6.004054], [2.109735, 4.644527, 6.285211], [3.52184, 6.726877, 17.467789], [4.934646, 0.534954, 16.829381], [3.523971, 1.884976, 18.74485], [4.932642, 4.296898, 18.260978], [3.523905, -2.48692, 20.013459], [4.935728, -0.060768, 20.350852], [3.523113, 2.296699, 21.340136], [4.933172, 4.598625, 21.931181], [3.523758, 0.526748, 0.370454], [4.93719, 2.827159, 1.024737], [3.525186, 5.168734, 1.81889], [4.933054, 7.540391, 2.357601], [3.538929, 1.449638, 3.034716], [4.940913, 3.70453, 3.754084], [3.530565, 6.167556, 4.433232], [4.94627, 0.065206, 4.985381], [3.521458, 2.930369, 16.173818], [4.934181, 5.264414, 15.546145], [3.523983, -0.84966, 14.81637], [4.934513, 1.5126, 14.201558], [3.523839, 3.866629, 13.531364], [4.933346, 6.202861, 12.856253], [3.522669, 0.12577, 12.206244], [4.941406, 2.477134, 11.541224], [3.518068, 4.779645, 10.845122], [4.931186, 7.191154, 10.258221], [3.546235, 1.103449, 9.57826], [4.918385, 3.353706, 8.76496], [3.543969, 5.773703, 8.298591], [4.983403, 8.164442, 7.618497], [3.535492, 2.273306, 6.004054], [4.947495, 4.603104, 6.284985], [6.345163, 6.724946, 17.467042], [7.75568, 0.534954, 16.829381], [6.345163, 1.886957, 18.741988], [7.757683, 4.296898, 18.260978], [6.345163, -2.492238, 20.015299], [7.754598, -0.060768, 20.350852], [6.345163, 2.304924, 21.334706], [7.757154, 4.598625, 21.931181], [6.345163, 0.526133, 0.380441], [7.753136, 2.827159, 1.024737], [6.345163, 5.177488, 1.814366], [7.757271, 7.540391, 2.357601], [6.345163, 1.434147, 3.056044], [7.749413, 3.70453, 3.754084], [6.345163, 6.154278, 4.448956], [7.744055, 0.065206, 4.985381], [6.345163, 2.932667, 16.171492], [7.756144, 5.264414, 15.546145], [6.345163, -0.851243, 14.808631], [7.755812, 1.5126, 14.201558], [6.345163, 3.873984, 13.524772], [7.756979, 6.202861, 12.856253], [6.345163, 0.128071, 12.189478], [7.74892, 2.477134, 11.541224], [6.345163, 4.79922, 10.813802], [7.75914, 7.191154, 10.258221], [6.345163, 1.109174, 9.518133], [7.771941, 3.353706, 8.76496], [6.345163, 5.837572, 8.261316], [7.706923, 8.164442, 7.618497], [6.345163, 2.081575, 6.552836], [7.74283, 4.603104, 6.284985]]}}, {"cell": "Σ9(221) tilt boundary with one Sn", "site": "in place of one Al, 0.2 Å from site 1, with like sites only 2.82 Å apart, 10 neighbours at 2.69–3.21 Å and the next at 3.80", "energy_from_the_grain_eV": -0.477, "k_mesh": [6, 6, 2], "energy_eV": -57371.52344450534, "stress_GPa": [[0.2586, -0.0, -0.0], [-0.0, 0.0687, -0.0114], [-0.0, -0.0114, -0.5044]], "total_site_moment_bohr_magnetons": 0.0, "start_made_by": "relaxation in the learned potential PET-OMat", "start_angstrom": {"symbols": ["Al", "Al", "Al", "Al", "Al", "Al", "Al", "Al", "Al", "Al", "Al", "Al", "Al", "Al", "Al", "Al", "Al", "Al", "Al", "Al", "Al", "Al", "Al", "Al", "Al", "Al", "Al", "Al", "Al", "Al", "Al", "Al", "Sn", "Al", "Al", "Al", "Al", "Al", "Al", "Al", "Al", "Al", "Al", "Al", "Al", "Al", "Al", "Al", "Al", "Al", "Al", "Al", "Al", "Al", "Al", "Al", "Al", "Al", "Al", "Al", "Al", "Al", "Al", "Al", "Al", "Al", "Al", "Al", "Al", "Al", "Al", "Al", "Al", "Al", "Al", "Al", "Al", "Al", "Al", "Al", "Al", "Al", "Al", "Al", "Al", "Al", "Al", "Al", "Al", "Al", "Al", "Al", "Al", "Al", "Al", "Al"], "cell": [[8.470856, 0.0, 0.0], [0.0, 8.470856, 0.0], [0.0, -1.976533, 22.169873]], "positions": [[0.648584, 6.476602, 17.340681], [2.082848, 0.426002, 16.640483], [0.686749, 1.671775, 18.674249], [2.091332, 4.041369, 19.051792], [0.689698, -2.164036, 19.98805], [2.105255, 0.194526, 20.566971], [0.683135, 2.640487, 21.207586], [2.08241, 4.900018, 21.94157], [0.698341, 0.771693, 0.46866], [2.10446, 3.1565, 0.987787], [0.689423, 5.50364, 1.754495], [2.105584, 7.775675, 2.452112], [0.698416, 1.812074, 3.025656], [2.107956, 4.146047, 3.632846], [0.696127, 6.378015, 4.911522], [2.106789, 0.353524, 4.923745], [0.702412, 2.868933, 16.191269], [2.083587, 5.106714, 15.360284], [0.703675, -0.996747, 14.701687], [2.109093, 1.410673, 14.110491], [0.685628, 3.70198, 13.41623], [2.107887, 6.060962, 12.739884], [0.696733, -0.022266, 12.102807], [2.10713, 2.302535, 11.430357], [0.695927, 4.661212, 10.766239], [2.107879, 7.026297, 10.128713], [0.697602, 0.885847, 9.403639], [2.109252, 3.234756, 8.819621], [0.697387, 5.630132, 8.131472], [2.110049, 7.887568, 7.431249], [0.698151, 1.860256, 6.769162], [2.109472, 4.238446, 6.24311], [3.521545, 6.444982, 17.486563], [4.960243, 0.426002, 16.640483], [3.521545, 1.6492, 18.658506], [4.951759, 4.041369, 19.051792], [3.521545, -2.155655, 20.1817], [4.937835, 0.194526, 20.566971], [3.521545, 2.636683, 21.211979], [4.96068, 4.900018, 21.94157], [3.521545, 0.785929, 0.535041], [4.938631, 3.1565, 0.987787], [3.521545, 5.503753, 1.741273], [4.937506, 7.775675, 2.452112], [3.521545, 1.826718, 3.056338], [4.935134, 4.146047, 3.632846], [3.521545, 6.378744, 4.905854], [4.936301, 0.353524, 4.923745], [3.521545, 2.887939, 16.184888], [4.959503, 5.106714, 15.360284], [3.521545, -0.966299, 14.656026], [4.933998, 1.410673, 14.110491], [3.521545, 3.709744, 13.415617], [4.935203, 6.060962, 12.739884], [3.521545, -0.016154, 12.080158], [4.93596, 2.302535, 11.430357], [3.521545, 4.660253, 10.766996], [4.935211, 7.026297, 10.128713], [3.521545, 0.888765, 9.398333], [4.933838, 3.234756, 8.819621], [3.521545, 5.628503, 8.132197], [4.933041, 7.887568, 7.431249], [3.521545, 1.86217, 6.764155], [4.933619, 4.238446, 6.24311], [6.394506, 6.476602, 17.340681], [7.756973, 0.351367, 16.690879], [6.356342, 1.671775, 18.674249], [7.756973, 4.175342, 18.5474], [6.353393, -2.164036, 19.98805], [7.756973, 0.193705, 20.558097], [6.359955, 2.640487, 21.207586], [7.756973, 4.924074, 21.902952], [6.34475, 0.771693, 0.46866], [7.756973, 3.147562, 0.993913], [6.353668, 5.50364, 1.754495], [7.756973, 7.784251, 2.438357], [6.344674, 1.812074, 3.025656], [7.756973, 4.135154, 3.642795], [6.346964, 6.378015, 4.911522], [7.756973, 0.356244, 4.921346], [6.340679, 2.868933, 16.191269], [7.756973, 5.099546, 15.422041], [6.339415, -0.996747, 14.701687], [7.756973, 1.39065, 14.1501], [6.357463, 3.70198, 13.41623], [7.756973, 6.059767, 12.761745], [6.346358, -0.022266, 12.102807], [7.756973, 2.293463, 11.434562], [6.347163, 4.661212, 10.766239], [7.756973, 7.025903, 10.135117], [6.345488, 0.885847, 9.403639], [7.756973, 3.232763, 8.822457], [6.345703, 5.630132, 8.131472], [7.756973, 7.888553, 7.430751], [6.34494, 1.860256, 6.769162], [7.756973, 4.23592, 6.248053]]}, "relaxed_by_dft_angstrom": {"symbols": ["Al", "Al", "Al", "Al", "Al", "Al", "Al", "Al", "Al", "Al", "Al", "Al", "Al", "Al", "Al", "Al", "Al", "Al", "Al", "Al", "Al", "Al", "Al", "Al", "Al", "Al", "Al", "Al", "Al", "Al", "Al", "Al", "Sn", "Al", "Al", "Al", "Al", "Al", "Al", "Al", "Al", "Al", "Al", "Al", "Al", "Al", "Al", "Al", "Al", "Al", "Al", "Al", "Al", "Al", "Al", "Al", "Al", "Al", "Al", "Al", "Al", "Al", "Al", "Al", "Al", "Al", "Al", "Al", "Al", "Al", "Al", "Al", "Al", "Al", "Al", "Al", "Al", "Al", "Al", "Al", "Al", "Al", "Al", "Al", "Al", "Al", "Al", "Al", "Al", "Al", "Al", "Al", "Al", "Al", "Al", "Al"], "cell": [[8.470856, 0.0, 0.0], [0.0, 8.470856, 0.0], [0.0, -1.976533, 22.169873]], "positions": [[0.649673, 6.478817, 17.338125], [2.090593, 0.426443, 16.70539], [0.690385, 1.684686, 18.682695], [2.089707, 4.043669, 19.030928], [0.685478, -2.165121, 19.986124], [2.10329, 0.187386, 20.56882], [0.686533, 2.649917, 21.20711], [2.095693, 4.917929, 21.92735], [0.69939, 0.778467, 0.473908], [2.105797, 3.162086, 0.98494], [0.695399, 5.516539, 1.746927], [2.106068, 7.773492, 2.478578], [0.698621, 1.790468, 3.047373], [2.107934, 4.136319, 3.61592], [0.696537, 6.407703, 4.884407], [2.108382, 0.385096, 4.937539], [0.707848, 2.847038, 16.190408], [2.08448, 5.085459, 15.365416], [0.700096, -0.989664, 14.720915], [2.109486, 1.399122, 14.122742], [0.689779, 3.706528, 13.410446], [2.10813, 6.068123, 12.752687], [0.696715, -0.03264, 12.104049], [2.106697, 2.296244, 11.432749], [0.696335, 4.667995, 10.768274], [2.10708, 7.016624, 10.115292], [0.696395, 0.875172, 9.408333], [2.109192, 3.240716, 8.823583], [0.696278, 5.617693, 8.114613], [2.10915, 7.868851, 7.415836], [0.698356, 1.866649, 6.792172], [2.108285, 4.233793, 6.228571], [3.521545, 6.441701, 17.439081], [4.952498, 0.426443, 16.70539], [3.521545, 1.679022, 18.674595], [4.953383, 4.043669, 19.030928], [3.521545, -2.149131, 20.124403], [4.9398, 0.187386, 20.56882], [3.521545, 2.639482, 21.22081], [4.947397, 4.917929, 21.92735], [3.521545, 0.780135, 0.51708], [4.937294, 3.162086, 0.98494], [3.521545, 5.517395, 1.745113], [4.937023, 7.773492, 2.478578], [3.521545, 1.800824, 3.062347], [4.935156, 4.136319, 3.61592], [3.521545, 6.4064, 4.88011], [4.934708, 0.385096, 4.937539], [3.521545, 2.855257, 16.175087], [4.958611, 5.085459, 15.365416], [3.521545, -0.959021, 14.661059], [4.933605, 1.399122, 14.122742], [3.521545, 3.712161, 13.402151], [4.934961, 6.068123, 12.752687], [3.521545, -0.025341, 12.079693], [4.936393, 2.296244, 11.432749], [3.521545, 4.669794, 10.764338], [4.93601, 7.016624, 10.115292], [3.521545, 0.876894, 9.401753], [4.933898, 3.240716, 8.823583], [3.521545, 5.616821, 8.112555], [4.93394, 7.868851, 7.415836], [3.521545, 1.869496, 6.788548], [4.934805, 4.233793, 6.228571], [6.393417, 6.478817, 17.338125], [7.756973, 0.364022, 16.745549], [6.352706, 1.684686, 18.682695], [7.756973, 4.168103, 18.483973], [6.357612, -2.165121, 19.986124], [7.756973, 0.194666, 20.559769], [6.356558, 2.649917, 21.20711], [7.756973, 4.929047, 21.901137], [6.3437, 0.778467, 0.473908], [7.756973, 3.154796, 0.991289], [6.347691, 5.516539, 1.746927], [7.756973, 7.778626, 2.457832], [6.344469, 1.790468, 3.047373], [7.756973, 4.131022, 3.61995], [6.346553, 6.407703, 4.884407], [7.756973, 0.386992, 4.931688], [6.335243, 2.847038, 16.190408], [7.756973, 5.081953, 15.431507], [6.342994, -0.989664, 14.720915], [7.756973, 1.384034, 14.158001], [6.353311, 3.706528, 13.410446], [7.756973, 6.066041, 12.774458], [6.346375, -0.03264, 12.104049], [7.756973, 2.290054, 11.440909], [6.346755, 4.667995, 10.768274], [7.756973, 7.017028, 10.123334], [6.346695, 0.875172, 9.408333], [7.756973, 3.238564, 8.825763], [6.346813, 5.617693, 8.114613], [7.756973, 7.871436, 7.416502], [6.344735, 1.866649, 6.792172], [7.756973, 4.230487, 6.230205]]}}, {"cell": "clean Σ5(100) twist boundary", "dft_version": "0.2.0", "k_mesh": [6, 6, 3], "energy_eV": -54036.166328164334, "stress_GPa": [[-0.0822, -0.0, -0.0], [-0.0, -0.0822, -0.0], [-0.0, -0.0, 0.0607]], "total_site_moment_bohr_magnetons": 0.0, "start_made_by": "relaxation in the learned potential PET-OMat", "start_angstrom": {"symbols": ["Al", "Al", "Al", "Al", "Al", "Al", "Al", "Al", "Al", "Al", "Al", "Al", "Al", "Al", "Al", "Al", "Al", "Al", "Al", "Al", "Al", "Al", "Al", "Al", "Al", "Al", "Al", "Al", "Al", "Al", "Al", "Al", "Al", "Al", "Al", "Al", "Al", "Al", "Al", "Al", "Al", "Al", "Al", "Al", "Al", "Al", "Al", "Al", "Al", "Al", "Al", "Al", "Al", "Al", "Al", "Al", "Al", "Al", "Al", "Al", "Al", "Al", "Al", "Al", "Al", "Al", "Al", "Al", "Al", "Al", "Al", "Al", "Al", "Al", "Al", "Al", "Al", "Al", "Al", "Al", "Al", "Al", "Al", "Al", "Al", "Al", "Al", "Al", "Al", "Al", "Al", "Al", "Al", "Al", "Al", "Al", "Al", "Al", "Al", "Al"], "cell": [[8.470856, -2.823619, 0.0], [2.823619, 8.470856, 0.0], [0.0, 0.0, 20.58118]], "positions": [[8.517348, 2.844556, 16.66995], [2.781932, 2.82742, 16.66995], [2.834589, 5.615518, 16.66995], [8.473259, -2.81125, 16.311256], [8.464691, 0.056458, 16.66995], [9.920621, 4.264508, 18.564726], [4.254542, 4.212245, 18.564726], [7.044739, 1.459731, 18.564726], [1.37866, 1.407468, 18.564726], [9.885069, 1.424179, 18.669781], [8.473259, -2.81125, 0.010575], [8.441166, 0.01329, 0.010575], [8.47418, 2.868081, 0.010575], [2.8251, 2.803895, 0.010575], [2.858114, 5.658686, 0.010575], [1.37866, 1.407468, 2.037605], [9.885069, 1.424179, 1.93255], [9.920621, 4.264508, 2.037605], [4.254542, 4.212245, 2.037605], [7.044739, 1.459731, 2.037605], [2.781932, 2.82742, 3.932381], [2.834589, 5.615518, 3.932381], [5.64964, 2.835988, 4.291075], [8.464691, 0.056458, 3.932381], [8.517348, 2.844556, 3.932381], [3.141691, 6.536823, 14.222971], [8.15759, -0.864847, 14.222971], [7.596043, 3.151658, 14.222971], [9.885069, 1.424179, 14.581665], [3.703238, 2.520319, 14.222971], [7.943236, 1.160232, 12.328196], [1.678159, 2.305965, 12.328196], [9.621122, 3.366012, 12.328196], [3.356045, 4.511744, 12.328196], [5.64964, 2.835988, 12.22314], [9.885069, 1.424179, 10.301166], [3.654588, 2.527399, 10.301166], [3.13461, 6.488174, 10.301166], [8.16467, -0.816198, 10.301166], [7.644692, 3.144577, 10.301166], [3.356045, 4.511744, 8.274135], [8.473259, -2.81125, 8.379191], [7.943236, 1.160232, 8.274135], [1.678159, 2.305965, 8.274135], [9.621122, 3.366012, 8.274135], [8.15759, -0.864847, 6.37936], [7.596043, 3.151658, 6.37936], [9.885069, 1.424179, 6.020666], [3.703238, 2.520319, 6.37936], [3.141691, 6.536823, 6.37936], [2.870111, 0.020937, 16.66995], [8.42917, 5.651039, 16.66995], [5.658208, -0.03172, 16.66995], [5.64964, 2.835988, 16.311256], [5.641073, 5.703696, 16.66995], [4.273384, 1.44089, 18.564726], [7.078161, -1.434993, 18.564726], [4.22112, 7.106969, 18.564726], [7.025897, 4.231086, 18.564726], [4.237831, -1.39944, 18.669781], [5.64964, 2.835988, 0.010575], [5.617548, 5.660528, 0.010575], [2.826943, 0.044462, 0.010575], [8.472338, 5.627514, 0.010575], [5.681733, 0.011448, 0.010575], [7.025897, 4.231086, 2.037605], [4.237831, -1.39944, 1.93255], [4.273384, 1.44089, 2.037605], [7.078161, -1.434993, 2.037605], [4.22112, 7.106969, 2.037605], [8.42917, 5.651039, 3.932381], [5.658208, -0.03172, 3.932381], [0.002403, 0.012369, 4.291075], [5.641073, 5.703696, 3.932381], [2.870111, 0.020937, 3.932381], [5.96531, 0.889586, 14.222971], [5.333971, 4.782391, 14.222971], [1.948805, 0.328039, 14.222971], [4.237831, -1.39944, 14.581665], [9.350475, 5.343937, 14.222971], [5.119617, 6.80747, 12.328196], [7.325396, 5.129583, 12.328196], [3.973885, 0.542393, 12.328196], [6.179664, -1.135494, 12.328196], [0.002403, 0.012369, 12.22314], [4.237831, -1.39944, 10.301166], [9.301826, 5.351018, 10.301166], [5.958229, 0.840936, 10.301166], [5.341052, 4.83104, 10.301166], [1.997455, 0.320958, 10.301166], [6.179664, -1.135494, 8.274135], [5.64964, 2.835988, 8.379191], [5.119617, 6.80747, 8.274135], [7.325396, 5.129583, 8.274135], [3.973885, 0.542393, 8.274135], [5.333971, 4.782391, 6.37936], [1.948805, 0.328039, 6.37936], [4.237831, -1.39944, 6.020666], [9.350475, 5.343937, 6.37936], [5.96531, 0.889586, 6.37936]]}, "relaxed_by_dft_angstrom": {"symbols": ["Al", "Al", "Al", "Al", "Al", "Al", "Al", "Al", "Al", "Al", "Al", "Al", "Al", "Al", "Al", "Al", "Al", "Al", "Al", "Al", "Al", "Al", "Al", "Al", "Al", "Al", "Al", "Al", "Al", "Al", "Al", "Al", "Al", "Al", "Al", "Al", "Al", "Al", "Al", "Al", "Al", "Al", "Al", "Al", "Al", "Al", "Al", "Al", "Al", "Al", "Al", "Al", "Al", "Al", "Al", "Al", "Al", "Al", "Al", "Al", "Al", "Al", "Al", "Al", "Al", "Al", "Al", "Al", "Al", "Al", "Al", "Al", "Al", "Al", "Al", "Al", "Al", "Al", "Al", "Al", "Al", "Al", "Al", "Al", "Al", "Al", "Al", "Al", "Al", "Al", "Al", "Al", "Al", "Al", "Al", "Al", "Al", "Al", "Al", "Al"], "cell": [[8.470856, -2.823619, 0.0], [2.823619, 8.470856, 0.0], [0.0, 0.0, 20.58118]], "positions": [[8.516892, 2.835387, 16.662314], [2.782389, 2.836589, 16.662314], [2.825421, 5.615974, 16.662314], [8.473259, -2.811249, 16.359196], [8.47386, 0.056002, 16.662314], [9.909725, 4.260943, 18.573908], [4.250977, 4.223141, 18.573908], [7.048304, 1.448835, 18.573908], [1.389556, 1.411033, 18.573908], [9.885068, 1.424179, 18.658242], [8.473259, -2.811249, 0.010576], [8.453695, 0.012795, 0.010576], [8.473685, 2.855552, 0.010576], [2.825596, 2.816424, 0.010576], [2.845586, 5.659181, 0.010576], [1.389556, 1.411033, 2.028423], [9.885068, 1.424179, 1.944089], [9.909725, 4.260943, 2.028423], [4.250977, 4.223141, 2.028423], [7.048304, 1.448835, 2.028423], [2.782389, 2.836589, 3.940017], [2.825421, 5.615974, 3.940017], [5.64964, 2.835988, 4.243135], [8.47386, 0.056002, 3.940017], [8.516892, 2.835387, 3.940017], [3.134082, 6.541959, 14.230607], [8.165199, -0.869983, 14.230607], [7.590907, 3.144048, 14.230607], [9.885068, 1.424179, 14.533725], [3.708374, 2.527928, 14.230607], [7.933846, 1.153654, 12.319013], [1.684737, 2.296575, 12.319013], [9.614544, 3.375401, 12.319013], [3.365435, 4.518322, 12.319013], [5.64964, 2.835988, 12.234679], [9.885068, 1.424179, 10.301166], [3.66171, 2.53772, 10.301166], [3.12429, 6.495295, 10.301166], [8.174991, -0.823319, 10.301166], [7.637571, 3.134256, 10.301166], [3.365435, 4.518322, 8.283318], [8.473259, -2.811249, 8.367652], [7.933846, 1.153654, 8.283318], [1.684737, 2.296575, 8.283318], [9.614544, 3.375401, 8.283318], [8.165199, -0.869983, 6.371724], [7.590907, 3.144048, 6.371724], [9.885068, 1.424179, 6.068606], [3.708374, 2.527928, 6.371724], [3.134082, 6.541959, 6.371724], [2.869654, 0.011768, 16.662314], [8.429627, 5.660208, 16.662314], [5.649039, -0.031263, 16.662314], [5.64964, 2.835988, 16.359196], [5.650242, 5.703239, 16.662314], [4.262487, 1.437325, 18.573908], [7.074596, -1.424096, 18.573908], [4.224685, 7.096072, 18.573908], [7.036793, 4.234651, 18.573908], [4.237831, -1.39944, 18.658242], [5.64964, 2.835988, 0.010576], [5.630077, 5.660033, 0.010576], [2.826447, 0.031933, 0.010576], [8.472833, 5.640043, 0.010576], [5.669204, 0.011943, 0.010576], [7.036793, 4.234651, 2.028423], [4.237831, -1.39944, 1.944089], [4.262487, 1.437325, 2.028423], [7.074596, -1.424096, 2.028423], [4.224685, 7.096072, 2.028423], [8.429627, 5.660208, 3.940017], [5.649039, -0.031263, 3.940017], [0.002403, 0.01237, 4.243135], [5.650242, 5.703239, 3.940017], [2.869654, 0.011768, 3.940017], [5.957701, 0.894722, 14.230607], [5.34158, 4.777254, 14.230607], [1.943669, 0.32043, 14.230607], [4.237831, -1.39944, 14.533725], [9.355611, 5.351546, 14.230607], [5.110227, 6.800892, 12.319013], [7.331974, 5.120194, 12.319013], [3.967307, 0.551783, 12.319013], [6.189053, -1.128916, 12.319013], [0.002403, 0.01237, 12.234679], [4.237831, -1.39944, 10.301166], [9.308947, 5.361338, 10.301166], [5.947909, 0.848057, 10.301166], [5.351372, 4.823919, 10.301166], [1.990334, 0.310638, 10.301166], [6.189053, -1.128916, 8.283318], [5.64964, 2.835988, 8.367652], [5.110227, 6.800892, 8.283318], [7.331974, 5.120194, 8.283318], [3.967307, 0.551783, 8.283318], [5.34158, 4.777254, 6.371724], [1.943669, 0.32043, 6.371724], [4.237831, -1.39944, 6.068606], [9.355611, 5.351546, 6.371724], [5.957701, 0.894722, 6.371724]]}}, {"cell": "Σ5(100) twist boundary with one Sn", "site": "in place of one Al, 0.0 Å from site 2, 12 neighbours at 2.96–3.05 Å and the next at 3.96", "energy_from_the_grain_eV": -0.581, "k_mesh": [6, 6, 3], "energy_eV": -59533.8350826701, "stress_GPa": [[-0.5683, -0.0, 0.0], [-0.0, -0.5683, 0.0], [0.0, 0.0, -0.4775]], "total_site_moment_bohr_magnetons": 0.0, "start_made_by": "relaxation in the learned potential PET-OMat", "start_angstrom": {"symbols": ["Al", "Al", "Al", "Al", "Al", "Al", "Al", "Al", "Al", "Al", "Al", "Al", "Al", "Al", "Al", "Al", "Al", "Al", "Al", "Al", "Al", "Al", "Al", "Al", "Al", "Al", "Al", "Al", "Al", "Al", "Al", "Al", "Al", "Al", "Al", "Al", "Al", "Al", "Al", "Al", "Al", "Al", "Al", "Al", "Al", "Al", "Al", "Al", "Al", "Al", "Al", "Al", "Al", "Al", "Al", "Al", "Al", "Al", "Al", "Al", "Al", "Al", "Al", "Al", "Al", "Al", "Al", "Al", "Al", "Al", "Al", "Al", "Sn", "Al", "Al", "Al", "Al", "Al", "Al", "Al", "Al", "Al", "Al", "Al", "Al", "Al", "Al", "Al", "Al", "Al", "Al", "Al", "Al", "Al", "Al", "Al", "Al", "Al", "Al", "Al"], "cell": [[8.470856, -2.823619, 0.0], [2.823619, 8.470856, 0.0], [0.0, 0.0, 20.58118]], "positions": [[8.521599, 2.839156, 16.657789], [2.779117, 2.839758, 16.657789], [2.827963, 5.616544, 16.65773], [8.473976, -2.807781, 16.359878], [8.472753, 0.062369, 16.65773], [9.913645, 4.264062, 18.563522], [4.255422, 4.226541, 18.559142], [7.045294, 1.452373, 18.559142], [1.38707, 1.414851, 18.563522], [9.885786, 1.427647, 18.645071], [8.473976, -2.807781, 0.002384], [8.451314, 0.023474, -0.013218], [8.467544, 2.853621, -0.014409], [2.833171, 2.825291, -0.014409], [2.849402, 5.65544, -0.013218], [1.418474, 1.441815, 1.976983], [9.885786, 1.427647, 1.92734], [9.882241, 4.237099, 1.976983], [4.248565, 4.213341, 2.015271], [7.052151, 1.465573, 2.015271], [2.785713, 2.810639, 3.941416], [2.823117, 5.543933, 3.952726], [5.650358, 2.839457, 4.246074], [8.477599, 0.134979, 3.952726], [8.515003, 2.868275, 3.941416], [3.135591, 6.547634, 14.235779], [8.165124, -0.86872, 14.235779], [7.590708, 3.149336, 14.236702], [9.885786, 1.427647, 14.530837], [3.710007, 2.529577, 14.236702], [7.936528, 1.155951, 12.333668], [1.685503, 2.298082, 12.3308], [9.615212, 3.380831, 12.3308], [3.364187, 4.522963, 12.333668], [5.650358, 2.839457, 12.250771], [9.885786, 1.427647, 10.326701], [3.665204, 2.536734, 10.329851], [3.122731, 6.501486, 10.313371], [8.177984, -0.822572, 10.313371], [7.635511, 3.14218, 10.329851], [3.372926, 4.502595, 8.324514], [8.473976, -2.807781, 8.367312], [7.927789, 1.176318, 8.324514], [1.693746, 2.30473, 8.314997], [9.606969, 3.374184, 8.314997], [8.176185, -0.805546, 6.437097], [7.588168, 3.142437, 6.385371], [9.885786, 1.427647, 6.088827], [3.712547, 2.536476, 6.385371], [3.12453, 6.484459, 6.437097], [2.87327, 0.017061, 16.65773], [8.427445, 5.661853, 16.65773], [5.650055, -0.031784, 16.657789], [5.650358, 2.839457, 16.359503], [5.65066, 5.710697, 16.657789], [4.263274, 1.444521, 18.559142], [7.074964, -1.423831, 18.563522], [4.225751, 7.102744, 18.563522], [7.03744, 4.234393, 18.559142], [4.238548, -1.395971, 18.645071], [5.650358, 2.839457, -0.003453], [5.636193, 5.656644, -0.014409], [2.834374, 0.0385, -0.013218], [8.466341, 5.640414, -0.013218], [5.664522, 0.022269, -0.014409], [7.024241, 4.241249, 2.015271], [4.238548, -1.395971, 1.92734], [4.276473, 1.437665, 2.015271], [7.048001, -1.392427, 1.976983], [4.252715, 7.07134, 1.976983], [8.354835, 5.666698, 3.952726], [5.679175, -0.025188, 3.941416], [0.00312, 0.015838, 4.277255], [5.62154, 5.704101, 3.941416], [2.94588, 0.012216, 3.952726], [5.960237, 0.899106, 14.236702], [5.340478, 4.779807, 14.236702], [1.94218, 0.32469, 14.235779], [4.238548, -1.395971, 14.530837], [9.358534, 5.354224, 14.235779], [5.108982, 6.804312, 12.3308], [7.333863, 5.125627, 12.333668], [3.966852, 0.553288, 12.333668], [6.191732, -1.125398, 12.3308], [0.00312, 0.015838, 12.243712], [4.238548, -1.395971, 10.326701], [9.312385, 5.367082, 10.313371], [5.953082, 0.854302, 10.329851], [5.347633, 4.824611, 10.329851], [1.98833, 0.311832, 10.313371], [6.185084, -1.117155, 8.314997], [5.650358, 2.839457, 8.38748], [5.11563, 6.796068, 8.314997], [7.313496, 5.116889, 8.324514], [3.987219, 0.562026, 8.324514], [5.347377, 4.777267, 6.385371], [2.005355, 0.313629, 6.437097], [4.238548, -1.395971, 6.088827], [9.295359, 5.365284, 6.437097], [5.953338, 0.901646, 6.385371]]}, "relaxed_by_dft_angstrom": {"symbols": ["Al", "Al", "Al", "Al", "Al", "Al", "Al", "Al", "Al", "Al", "Al", "Al", "Al", "Al", "Al", "Al", "Al", "Al", "Al", "Al", "Al", "Al", "Al", "Al", "Al", "Al", "Al", "Al", "Al", "Al", "Al", "Al", "Al", "Al", "Al", "Al", "Al", "Al", "Al", "Al", "Al", "Al", "Al", "Al", "Al", "Al", "Al", "Al", "Al", "Al", "Al", "Al", "Al", "Al", "Al", "Al", "Al", "Al", "Al", "Al", "Al", "Al", "Al", "Al", "Al", "Al", "Al", "Al", "Al", "Al", "Al", "Al", "Sn", "Al", "Al", "Al", "Al", "Al", "Al", "Al", "Al", "Al", "Al", "Al", "Al", "Al", "Al", "Al", "Al", "Al", "Al", "Al", "Al", "Al", "Al", "Al", "Al", "Al", "Al", "Al"], "cell": [[8.470856, -2.823619, 0.0], [2.823619, 8.470856, 0.0], [0.0, 0.0, 20.58118]], "positions": [[8.521598, 2.839155, 16.657789], [2.779117, 2.839759, 16.657789], [2.827962, 5.616544, 16.65773], [8.473976, -2.807781, 16.359878], [8.472753, 0.062369, 16.65773], [9.913645, 4.264063, 18.563522], [4.255422, 4.22654, 18.559142], [7.045294, 1.452373, 18.559142], [1.38707, 1.414851, 18.563522], [9.885786, 1.427647, 18.645071], [8.473976, -2.807781, 0.002384], [8.451314, 0.023474, -0.013218], [8.467545, 2.853622, -0.014409], [2.833171, 2.825292, -0.014409], [2.849401, 5.65544, -0.013218], [1.418474, 1.441814, 1.976983], [9.885786, 1.427647, 1.92734], [9.882241, 4.237099, 1.976983], [4.248565, 4.213341, 2.015271], [7.05215, 1.465573, 2.015271], [2.785713, 2.810639, 3.941416], [2.823117, 5.543934, 3.952726], [5.650358, 2.839457, 4.246074], [8.477599, 0.13498, 3.952726], [8.515002, 2.868275, 3.941416], [3.135591, 6.547634, 14.235779], [8.165124, -0.86872, 14.235779], [7.590708, 3.149336, 14.236702], [9.885786, 1.427647, 14.530837], [3.710007, 2.529577, 14.236702], [7.936528, 1.155951, 12.333668], [1.685503, 2.298082, 12.3308], [9.615212, 3.380832, 12.3308], [3.364188, 4.522963, 12.333668], [5.650358, 2.839457, 12.250771], [9.885786, 1.427647, 10.326701], [3.665204, 2.536733, 10.329851], [3.122732, 6.501485, 10.313371], [8.177983, -0.822571, 10.313371], [7.635512, 3.142181, 10.329851], [3.372926, 4.502595, 8.324514], [8.473976, -2.807781, 8.367312], [7.927789, 1.176318, 8.324514], [1.693746, 2.30473, 8.314997], [9.606969, 3.374184, 8.314997], [8.176185, -0.805545, 6.437097], [7.588168, 3.142437, 6.385371], [9.885786, 1.427647, 6.088827], [3.712547, 2.536476, 6.385371], [3.12453, 6.484459, 6.437097], [2.87327, 0.017061, 16.65773], [8.427445, 5.661852, 16.65773], [5.650056, -0.031784, 16.657789], [5.650358, 2.839457, 16.359503], [5.650659, 5.710698, 16.657789], [4.263274, 1.444521, 18.559142], [7.074964, -1.423831, 18.563522], [4.225752, 7.102744, 18.563522], [7.037441, 4.234393, 18.559142], [4.238548, -1.395971, 18.645071], [5.650358, 2.839457, -0.003453], [5.636193, 5.656644, -0.014409], [2.834374, 0.0385, -0.013218], [8.466341, 5.640413, -0.013218], [5.664522, 0.02227, -0.014409], [7.024242, 4.241249, 2.015271], [4.238548, -1.395971, 1.92734], [4.276474, 1.437664, 2.015271], [7.048, -1.392427, 1.976983], [4.252715, 7.07134, 1.976983], [8.354835, 5.666698, 3.952726], [5.679175, -0.025188, 3.941416], [0.00312, 0.015838, 4.277255], [5.62154, 5.704102, 3.941416], [2.94588, 0.012216, 3.952726], [5.960237, 0.899106, 14.236702], [5.340478, 4.779807, 14.236702], [1.942181, 0.32469, 14.235779], [4.238548, -1.395971, 14.530837], [9.358535, 5.354224, 14.235779], [5.108983, 6.804312, 12.3308], [7.333863, 5.125627, 12.333668], [3.966852, 0.553287, 12.333668], [6.191732, -1.125398, 12.3308], [0.00312, 0.015838, 12.243712], [4.238548, -1.395971, 10.326701], [9.312386, 5.367083, 10.313371], [5.953081, 0.854303, 10.329851], [5.347634, 4.824611, 10.329851], [1.988329, 0.311831, 10.313371], [6.185085, -1.117155, 8.314997], [5.650358, 2.839457, 8.38748], [5.115631, 6.796068, 8.314997], [7.313496, 5.116888, 8.324514], [3.987219, 0.562025, 8.324514], [5.347377, 4.777267, 6.385371], [2.005355, 0.313629, 6.437097], [4.238548, -1.395971, 6.088827], [9.29536, 5.365284, 6.437097], [5.953338, 0.901646, 6.385371]]}}, {"cell": "Σ5(100) twist boundary with one Sn", "site": "in place of one Al, 0.2 Å from site 1, with like sites only 2.62 Å apart, 10 neighbours at 2.69–3.00 Å and the next at 3.42", "energy_from_the_grain_eV": -0.457, "k_mesh": [6, 6, 3], "energy_eV": -59533.709736754245, "stress_GPa": [[-0.6277, -0.0023, 0.0795], [-0.0023, -0.5092, -0.1249], [0.0795, -0.1249, -0.5022]], "total_site_moment_bohr_magnetons": 0.0, "start_made_by": "relaxation in the learned potential PET-OMat", "start_angstrom": {"symbols": ["Al", "Al", "Al", "Al", "Al", "Al", "Al", "Al", "Al", "Al", "Al", "Al", "Al", "Al", "Al", "Al", "Al", "Al", "Al", "Al", "Al", "Al", "Al", "Al", "Al", "Al", "Al", "Al", "Al", "Al", "Al", "Al", "Al", "Al", "Al", "Al", "Al", "Al", "Al", "Al", "Al", "Al", "Al", "Al", "Al", "Al", "Sn", "Al", "Al", "Al", "Al", "Al", "Al", "Al", "Al", "Al", "Al", "Al", "Al", "Al", "Al", "Al", "Al", "Al", "Al", "Al", "Al", "Al", "Al", "Al", "Al", "Al", "Al", "Al", "Al", "Al", "Al", "Al", "Al", "Al", "Al", "Al", "Al", "Al", "Al", "Al", "Al", "Al", "Al", "Al", "Al", "Al", "Al", "Al", "Al", "Al", "Al", "Al", "Al", "Al"], "cell": [[8.470856, -2.823619, 0.0], [2.823619, 8.470856, 0.0], [0.0, 0.0, 20.58118]], "positions": [[8.542597, 2.775022, 16.67237], [2.806356, 2.770803, 16.663724], [2.877989, 5.55997, 16.635731], [8.471976, -2.836895, 16.375763], [8.524397, 0.005597, 16.690873], [9.950912, 4.193438, 18.561865], [4.28819, 4.158695, 18.565652], [7.083306, 1.381282, 18.573415], [1.429064, 1.341627, 18.579116], [9.937131, 1.36537, 18.650897], [8.517978, -2.876398, -0.00174], [8.500562, -0.062824, -0.003596], [8.524282, 2.774199, 0.004039], [2.885721, 2.723454, -0.020928], [2.90224, 5.592997, -0.011777], [1.438081, 1.316115, 2.008526], [9.982083, 1.320331, 1.88752], [9.99678, 4.196384, 2.000349], [4.287893, 4.145184, 2.008902], [7.067121, 1.341781, 1.996214], [2.79994, 2.749071, 3.932673], [2.920931, 5.560278, 3.981122], [5.560298, 2.719409, 4.123127], [8.534832, -0.022591, 3.901378], [8.623748, 2.696411, 3.76237], [3.086931, 6.606658, 14.237803], [8.117805, -0.801447, 14.25298], [7.567286, 3.226945, 14.275548], [9.858758, 1.447976, 14.535237], [3.690954, 2.608854, 14.223653], [7.891126, 1.239077, 12.347265], [1.643643, 2.372541, 12.350542], [9.568323, 3.449269, 12.333226], [3.325095, 4.598667, 12.329831], [5.62396, 2.926425, 12.256887], [9.840772, 1.497116, 10.33087], [3.616252, 2.6232, 10.334816], [3.086525, 6.590448, 10.338934], [8.139774, -0.733698, 10.346198], [7.588254, 3.226219, 10.311535], [3.295617, 4.606007, 8.317646], [8.45377, -2.69432, 8.400307], [7.878587, 1.22796, 8.337344], [1.654196, 2.376678, 8.294848], [9.584552, 3.495719, 8.364521], [8.142845, -0.729703, 6.388335], [7.600984, 3.255504, 6.206239], [9.953973, 1.386051, 6.038007], [3.714673, 2.590554, 6.390947], [3.012133, 6.640012, 6.40373], [2.896859, -0.050298, 16.672599], [8.453328, 5.594746, 16.666596], [5.701854, -0.09051, 16.636495], [5.649553, 2.81204, 16.376431], [5.701727, 5.652786, 16.691786], [4.307248, 1.364618, 18.557456], [7.109687, -1.490111, 18.56958], [4.259802, 7.032517, 18.571378], [7.07601, 4.164787, 18.584895], [4.287967, -1.462702, 18.655155], [5.685811, 2.757867, -0.00256], [5.680824, 5.585091, 0.00404], [2.871818, -0.059689, 0.001021], [8.521754, 5.56051, 0.00656], [5.710568, -0.069344, -0.000963], [7.08021, 4.141865, 2.000817], [4.301652, -1.481449, 1.94965], [4.285933, 1.330679, 2.01196], [7.115334, -1.498273, 2.022735], [4.285376, 7.006066, 2.025068], [8.489376, 5.550309, 3.939926], [5.706432, -0.1308, 3.979016], [0.010863, -0.01783, 4.237713], [5.737187, 5.602389, 3.913346], [2.898867, -0.082089, 3.945843], [5.913717, 0.962927, 14.241363], [5.294438, 4.846374, 14.25186], [1.920539, 0.402696, 14.27723], [4.21156, -1.376716, 14.536122], [9.334832, 5.429474, 14.224147], [5.071869, 6.883948, 12.352957], [7.291488, 5.193627, 12.340711], [3.923285, 0.631059, 12.344094], [6.146884, -1.045506, 12.336081], [-0.024127, 0.096308, 12.264306], [4.182755, -1.311309, 10.338056], [9.272197, 5.457337, 10.342779], [5.894297, 0.941935, 10.340932], [5.299584, 4.919885, 10.32848], [1.950595, 0.39947, 10.333051], [6.152841, -1.019278, 8.3576], [5.577885, 2.930797, 8.402739], [5.031935, 6.895053, 8.294621], [7.264529, 5.250672, 8.334873], [3.901557, 0.624027, 8.315901], [5.191012, 4.899142, 6.363956], [1.912102, 0.402124, 6.346454], [4.175491, -1.407598, 6.097306], [9.369898, 5.568719, 6.425439], [5.85182, 0.90077, 6.392425]]}, "relaxed_by_dft_angstrom": {"symbols": ["Al", "Al", "Al", "Al", "Al", "Al", "Al", "Al", "Al", "Al", "Al", "Al", "Al", "Al", "Al", "Al", "Al", "Al", "Al", "Al", "Al", "Al", "Al", "Al", "Al", "Al", "Al", "Al", "Al", "Al", "Al", "Al", "Al", "Al", "Al", "Al", "Al", "Al", "Al", "Al", "Al", "Al", "Al", "Al", "Al", "Al", "Sn", "Al", "Al", "Al", "Al", "Al", "Al", "Al", "Al", "Al", "Al", "Al", "Al", "Al", "Al", "Al", "Al", "Al", "Al", "Al", "Al", "Al", "Al", "Al", "Al", "Al", "Al", "Al", "Al", "Al", "Al", "Al", "Al", "Al", "Al", "Al", "Al", "Al", "Al", "Al", "Al", "Al", "Al", "Al", "Al", "Al", "Al", "Al", "Al", "Al", "Al", "Al", "Al", "Al"], "cell": [[8.470856, -2.823619, 0.0], [2.823619, 8.470856, 0.0], [0.0, 0.0, 20.58118]], "positions": [[8.541858, 2.780442, 16.668152], [2.805224, 2.775811, 16.666438], [2.872967, 5.560389, 16.641593], [8.483066, -2.8439, 16.370803], [8.518279, 0.007274, 16.687335], [9.948096, 4.19637, 18.565172], [4.287241, 4.161298, 18.570471], [7.082271, 1.387468, 18.572214], [1.426135, 1.344975, 18.576973], [9.930174, 1.368593, 18.654974], [8.513634, -2.87455, -0.000102], [8.495164, -0.053104, -0.001267], [8.518232, 2.786723, 0.007096], [2.874089, 2.738142, -0.009469], [2.894601, 5.599051, -0.004942], [1.426078, 1.333168, 2.013075], [9.95851, 1.339529, 1.902516], [9.981239, 4.203819, 2.008799], [4.28456, 4.157129, 2.008934], [7.072271, 1.367924, 2.006093], [2.795458, 2.763352, 3.92902], [2.903725, 5.559939, 3.968241], [5.580037, 2.754147, 4.154041], [8.517594, -0.008136, 3.911451], [8.609784, 2.73092, 3.794671], [3.093675, 6.601284, 14.240959], [8.118999, -0.808395, 14.248206], [7.566839, 3.218905, 14.266214], [9.858016, 1.457121, 14.539746], [3.68906, 2.597459, 14.225803], [7.895182, 1.22983, 12.343773], [1.646599, 2.3668, 12.345437], [9.574434, 3.44256, 12.334674], [3.324379, 4.591111, 12.33247], [5.621634, 2.91292, 12.251482], [9.845617, 1.495467, 10.326793], [3.619436, 2.611268, 10.329287], [3.087108, 6.57786, 10.332089], [8.142294, -0.744382, 10.33641], [7.598279, 3.214839, 10.31843], [3.30726, 4.595137, 8.314336], [8.450508, -2.713112, 8.395145], [7.89451, 1.208161, 8.339003], [1.662444, 2.366791, 8.303144], [9.599339, 3.475797, 8.348063], [8.150695, -0.761221, 6.393831], [7.593015, 3.229985, 6.239384], [9.95962, 1.396562, 6.045371], [3.71111, 2.57512, 6.388434], [3.044481, 6.624914, 6.3938], [2.896775, -0.045242, 16.668679], [8.452768, 5.597794, 16.666201], [5.697974, -0.088489, 16.640552], [5.661918, 2.802611, 16.372333], [5.695127, 5.652497, 16.686297], [4.303894, 1.370475, 18.560834], [7.109038, -1.48677, 18.570387], [4.25898, 7.034996, 18.569511], [7.074184, 4.168582, 18.582017], [4.28256, -1.457577, 18.654337], [5.686533, 2.76512, 0.00369], [5.673509, 5.594958, 0.005992], [2.865103, -0.042988, 0.000162], [8.516118, 5.570501, 0.006293], [5.708243, -0.057064, -0.000464], [7.077085, 4.160793, 2.010422], [4.287488, -1.462987, 1.942239], [4.285978, 1.353169, 2.011285], [7.112098, -1.485287, 2.019034], [4.274352, 7.025431, 2.027747], [8.479874, 5.590097, 3.928036], [5.695155, -0.096542, 3.960644], [0.017056, -0.021898, 4.243648], [5.716883, 5.629908, 3.916012], [2.894453, -0.053036, 3.941517], [5.918986, 0.956088, 14.240165], [5.297088, 4.837288, 14.245135], [1.918374, 0.395179, 14.270903], [4.211529, -1.368235, 14.539251], [9.333772, 5.419612, 14.223407], [5.07378, 6.87404, 12.350256], [7.294346, 5.18835, 12.336217], [3.927307, 0.621197, 12.343801], [6.147633, -1.054929, 12.333871], [-0.024051, 0.086392, 12.260368], [4.18811, -1.32341, 10.332696], [9.274899, 5.444289, 10.331703], [5.902013, 0.925654, 10.331586], [5.302688, 4.907206, 10.326018], [1.95448, 0.386672, 10.328299], [6.153695, -1.044022, 8.340333], [5.581802, 2.912598, 8.410523], [5.044378, 6.880818, 8.29729], [7.273053, 5.235306, 8.333584], [3.914673, 0.608705, 8.311412], [5.20905, 4.885381, 6.369477], [1.916284, 0.393327, 6.355554], [4.18343, -1.381233, 6.082717], [9.361301, 5.529028, 6.411591], [5.873632, 0.886627, 6.396732]]}}, {"cell": "Σ5(100) twist boundary with one Sn", "site": "in place of one Al, 0.1 Å from site 3, with like sites only 2.79 Å apart, 12 neighbours at 2.83–3.01 Å and the next at 3.87", "energy_from_the_grain_eV": -0.033, "k_mesh": [6, 6, 3], "energy_eV": -59533.281088279015, "stress_GPa": [[-0.6579, 0.0077, 0.0686], [0.0077, -0.6841, -0.0842], [0.0686, -0.0842, -0.5772]], "total_site_moment_bohr_magnetons": 0.0, "start_made_by": "relaxation in the learned potential PET-OMat", "start_angstrom": {"symbols": ["Al", "Al", "Al", "Al", "Al", "Al", "Al", "Al", "Al", "Al", "Al", "Al", "Al", "Al", "Al", "Al", "Al", "Al", "Al", "Al", "Al", "Al", "Al", "Al", "Al", "Al", "Al", "Al", "Al", "Al", "Al", "Al", "Al", "Al", "Al", "Al", "Al", "Al", "Al", "Al", "Al", "Al", "Sn", "Al", "Al", "Al", "Al", "Al", "Al", "Al", "Al", "Al", "Al", "Al", "Al", "Al", "Al", "Al", "Al", "Al", "Al", "Al", "Al", "Al", "Al", "Al", "Al", "Al", "Al", "Al", "Al", "Al", "Al", "Al", "Al", "Al", "Al", "Al", "Al", "Al", "Al", "Al", "Al", "Al", "Al", "Al", "Al", "Al", "Al", "Al", "Al", "Al", "Al", "Al", "Al", "Al", "Al", "Al", "Al", "Al"], "cell": [[8.470856, -2.823619, 0.0], [2.823619, 8.470856, 0.0], [0.0, 0.0, 20.58118]], "positions": [[8.543088, 2.823468, 16.672002], [2.803249, 2.822554, 16.684199], [2.859816, 5.598495, 16.66985], [8.479399, -2.816919, 16.384893], [8.510174, 0.044285, 16.686778], [9.942247, 4.24159, 18.575622], [4.283887, 4.204784, 18.578795], [7.080907, 1.430129, 18.576942], [1.422565, 1.390382, 18.585238], [9.921881, 1.410183, 18.663659], [8.513191, -2.83978, 0.004948], [8.495399, -0.01302, 0.006033], [8.51196, 2.830186, 0.001764], [2.868552, 2.788368, 0.002165], [2.890754, 5.641101, 0.001707], [1.442843, 1.373238, 2.00677], [9.942587, 1.403927, 1.918368], [9.958107, 4.2245, 2.017029], [4.294859, 4.203077, 2.005345], [7.085798, 1.414773, 2.002687], [2.828567, 2.813807, 3.90112], [2.900228, 5.599598, 3.94393], [5.637932, 2.795675, 4.186645], [8.534201, 0.020762, 3.88218], [8.558082, 2.78483, 3.894756], [3.109983, 6.567361, 14.258907], [8.132225, -0.839757, 14.260137], [7.577045, 3.171388, 14.261076], [9.874836, 1.43001, 14.551923], [3.695171, 2.550048, 14.255698], [7.905374, 1.190058, 12.335624], [1.659342, 2.319601, 12.364181], [9.591707, 3.41139, 12.352036], [3.345131, 4.551538, 12.364125], [5.617171, 2.879115, 12.275844], [9.899012, 1.463239, 10.381802], [3.630328, 2.570083, 10.349279], [3.097777, 6.550768, 10.333428], [8.144253, -0.81459, 10.383086], [7.586149, 3.220279, 10.376309], [3.269915, 4.563034, 8.295291], [8.452088, -2.728503, 8.387209], [7.91636, 1.224935, 8.175819], [1.714669, 2.250944, 8.312276], [9.604969, 3.523724, 8.335351], [8.130385, -0.920507, 6.271147], [7.504786, 3.313488, 6.223207], [9.921346, 1.42961, 5.965213], [3.649002, 2.559138, 6.370299], [3.060794, 6.588114, 6.386028], [2.897976, 0.000882, 16.675601], [8.449218, 5.646445, 16.683981], [5.686888, -0.046573, 16.662718], [5.66034, 2.83053, 16.382568], [5.684756, 5.695132, 16.691548], [4.298509, 1.416783, 18.574005], [7.107896, -1.443316, 18.579659], [4.256034, 7.08157, 18.577374], [7.068392, 4.212543, 18.583753], [4.276353, -1.413766, 18.664066], [5.682871, 2.809355, 0.001822], [5.672117, 5.637855, 0.00386], [2.869349, 0.003605, 0.005623], [8.513104, 5.612042, 0.006732], [5.710741, -0.014293, 0.005568], [7.077331, 4.199633, 2.004285], [4.28312, -1.427978, 1.936948], [4.307065, 1.40045, 2.014052], [7.121036, -1.468343, 2.005093], [4.278002, 7.070004, 2.023767], [8.465575, 5.604898, 3.925855], [5.71513, -0.09525, 3.912194], [0.032725, -0.033988, 4.205089], [5.713217, 5.666139, 3.916373], [2.925935, -0.009967, 3.947063], [5.935594, 0.927097, 14.246166], [5.315706, 4.803976, 14.271713], [1.921019, 0.346573, 14.27198], [4.227575, -1.386404, 14.552885], [9.341127, 5.377458, 14.254537], [5.080891, 6.826941, 12.354751], [7.298113, 5.159833, 12.364628], [3.929759, 0.575205, 12.357033], [6.151251, -1.099133, 12.357936], [-0.020924, 0.035891, 12.280219], [4.193016, -1.386577, 10.324345], [9.276279, 5.419077, 10.348554], [5.873247, 0.878452, 10.368175], [5.294781, 4.863643, 10.329551], [1.967438, 0.329986, 10.345711], [6.10693, -1.141119, 8.281909], [5.537043, 2.92253, 8.365509], [5.05996, 6.829209, 8.292444], [7.261408, 5.125409, 8.287824], [3.942844, 0.573707, 8.311966], [5.221947, 4.82602, 6.347897], [1.936515, 0.314819, 6.357982], [4.202678, -1.448404, 6.066622], [9.327114, 5.394219, 6.376365], [5.795129, 0.903232, 6.299851]]}, "relaxed_by_dft_angstrom": {"symbols": ["Al", "Al", "Al", "Al", "Al", "Al", "Al", "Al", "Al", "Al", "Al", "Al", "Al", "Al", "Al", "Al", "Al", "Al", "Al", "Al", "Al", "Al", "Al", "Al", "Al", "Al", "Al", "Al", "Al", "Al", "Al", "Al", "Al", "Al", "Al", "Al", "Al", "Al", "Al", "Al", "Al", "Al", "Sn", "Al", "Al", "Al", "Al", "Al", "Al", "Al", "Al", "Al", "Al", "Al", "Al", "Al", "Al", "Al", "Al", "Al", "Al", "Al", "Al", "Al", "Al", "Al", "Al", "Al", "Al", "Al", "Al", "Al", "Al", "Al", "Al", "Al", "Al", "Al", "Al", "Al", "Al", "Al", "Al", "Al", "Al", "Al", "Al", "Al", "Al", "Al", "Al", "Al", "Al", "Al", "Al", "Al", "Al", "Al", "Al", "Al"], "cell": [[8.470856, -2.823619, 0.0], [2.823619, 8.470856, 0.0], [0.0, 0.0, 20.58118]], "positions": [[8.544586, 2.820457, 16.670031], [2.806835, 2.818512, 16.679801], [2.862775, 5.593975, 16.667979], [8.490905, -2.820021, 16.374885], [8.510201, 0.040853, 16.680038], [9.944947, 4.238623, 18.576142], [4.286929, 4.200564, 18.579168], [7.083981, 1.427141, 18.577274], [1.421419, 1.388796, 18.581431], [9.921035, 1.406925, 18.664376], [8.51172, -2.838576, 0.007583], [8.493165, -0.01186, 0.010521], [8.51333, 2.83026, 0.009188], [2.86539, 2.788651, 0.006946], [2.887809, 5.635685, 0.006689], [1.426558, 1.379382, 2.015615], [9.931527, 1.401453, 1.933179], [9.952927, 4.229248, 2.02397], [4.292021, 4.195052, 2.012993], [7.084575, 1.422284, 2.021396], [2.822591, 2.807878, 3.910986], [2.892982, 5.598871, 3.939299], [5.658413, 2.811315, 4.212891], [8.518577, 0.031521, 3.90965], [8.557812, 2.800679, 3.91988], [3.107718, 6.568505, 14.25448], [8.130511, -0.838443, 14.248384], [7.573562, 3.172592, 14.255136], [9.870367, 1.438246, 14.551023], [3.690981, 2.552536, 14.244579], [7.902476, 1.186964, 12.327555], [1.659256, 2.320859, 12.352279], [9.587555, 3.409926, 12.349645], [3.336036, 4.552874, 12.354262], [5.614642, 2.873487, 12.262457], [9.889857, 1.464052, 10.367181], [3.626859, 2.567761, 10.334237], [3.089667, 6.543936, 10.32925], [8.144103, -0.820929, 10.360341], [7.586776, 3.212371, 10.361347], [3.294701, 4.56355, 8.299659], [8.454527, -2.753001, 8.384688], [7.930784, 1.207529, 8.207299], [1.715299, 2.266347, 8.303458], [9.609124, 3.495957, 8.31438], [8.126019, -0.925185, 6.298421], [7.513426, 3.29485, 6.265989], [9.936826, 1.441167, 5.971746], [3.664415, 2.559292, 6.376087], [3.079259, 6.587394, 6.37939], [2.897691, -0.001176, 16.672436], [8.455072, 5.643076, 16.680195], [5.688635, -0.049657, 16.661112], [5.668802, 2.825481, 16.374289], [5.686048, 5.688401, 16.68623], [4.299568, 1.414816, 18.574314], [7.109912, -1.44524, 18.579094], [4.257746, 7.076791, 18.576017], [7.071098, 4.209511, 18.581992], [4.276053, -1.416181, 18.663202], [5.688992, 2.807835, 0.007305], [5.669537, 5.635496, 0.007156], [2.864983, 0.007606, 0.004947], [8.512427, 5.612299, 0.009449], [5.710984, -0.013011, 0.008345], [7.07547, 4.20252, 2.015363], [4.277379, -1.426043, 1.934711], [4.300896, 1.403258, 2.017627], [7.114346, -1.456533, 2.015983], [4.266693, 7.07082, 2.019383], [8.458961, 5.619008, 3.927231], [5.693819, -0.078255, 3.923298], [0.023527, -0.017028, 4.22174], [5.700463, 5.670986, 3.917437], [2.901855, -0.013324, 3.93379], [5.932105, 0.924754, 14.239932], [5.312796, 4.802527, 14.261512], [1.91995, 0.351489, 14.266042], [4.221857, -1.380199, 14.558209], [9.338284, 5.380786, 14.244398], [5.079653, 6.830087, 12.352365], [7.296772, 5.154701, 12.353341], [3.933148, 0.574327, 12.348816], [6.149433, -1.102719, 12.344806], [-0.021361, 0.041148, 12.267722], [4.192545, -1.383229, 10.324479], [9.27259, 5.401024, 10.333079], [5.877747, 0.871727, 10.347154], [5.292711, 4.865301, 10.327237], [1.970394, 0.333871, 10.331531], [6.115364, -1.14992, 8.2878], [5.550276, 2.91269, 8.374456], [5.062693, 6.834074, 8.295745], [7.267722, 5.139366, 8.297515], [3.946198, 0.564946, 8.295793], [5.24023, 4.8292, 6.357104], [1.935449, 0.33347, 6.356925], [4.201921, -1.414595, 6.061158], [9.314301, 5.378962, 6.381428], [5.838716, 0.914983, 6.318489]]}}], "run_times": ["r²SCAN equation of state in the DFT code (1 atoms): 5 s on 16 vCPUs (AMD EPYC).", "vibrations with the learned potential PET-OMat (108 atoms): 67 s on 16 vCPUs (Intel Xeon).", "search for sites, and vibrations, with the learned potential PET-OMat, 4 runs (88 to 108 atoms): 64 to 197 s each on 16 vCPUs (Intel Xeon).", "r²SCAN relaxation, 14 runs (88 to 108 atoms): 35 to 710 s each on 16 vCPUs (AMD EPYC, Intel Xeon).", "search for the boundary's structure with the learned potential PET-OMat, 3 runs (88 to 100 atoms): 37 to 52 s each on 16 vCPUs (Intel Xeon)."]}